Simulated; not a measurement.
{"series": "XPS shifts: added H atoms in amorphous In–Ga–Zn oxide (In:Ga:Zn = 5:1:3)", "what_changes": "the site", "about": "These values are gathered from the members' own records, and the series may have further members that aren't given here. A pair of members is compared in the methods that have both. The methods disagree on it if two put it in opposite orders, each by more than any stated margin, and it's otherwise too close to tell if one is within that margin. Signs are counted likewise. A percentage is null where the mean size is within the margin. Agreement between methods doesn't show that they're right.", "quantities": [{"quantity": "the change from the perfect film in the mean initial-state shift of the O within 4 Å of the defect at charge −1, in eV", "methods_and_checks": ["Plane-wave PAW DFT in VASP 6.6.1, with the potentials In_d, Ga_d_GW, Zn, O and H, at 450 eV, in a periodic amorphous cell of about 72 metal atoms, made self-consistent at the one k-point (¼, ¼, ¼). Each run begins with a rough one in PBEsol, which in a charged cell gives a BRMIX warning, as it starts from neutral atoms. Every run is a single point at a structure that r²SCAN relaxed in our DFT code, in a cell that a learned potential had quenched. A defect's structure is a minimum from a search about one site. It needn't be the lowest there, nor its charge the stable one. The cell has one defect for about 100 O, and a uniform background cancels any charge. Its O are matched to the perfect film's by the least movement, which also names any vacant site, and a distance from the defect is from the nearest of that site and its H. r²SCAN and LAK are meta-GGAs, and HSE06 is a screened hybrid. A shift is a core electron's binding energy, as XPS sees it, less its element's mean in the perfect cell. An initial-state shift has no hole, and is that of the depth of r²SCAN's 1s level, for the metals too. A shift with the hole comes from the cost in total energy of taking an electron from one atom's O 1s, In 3d, Ga 2p or Zn 2p shell and out of the cell, while the valence electrons relax, without spin, and the atoms and the other core electrons are held. That cost less the 1s level's depth is set against its mean over eight O, or two atoms of that metal, drawn at random from the perfect cell, and the difference is added to the initial-state shift. A defect's cell is aligned with the perfect one on the levels of the half of the atoms that lie furthest from the defect. The atoms described are any hydroxyl's O, the nearest metal to any H on metal and, where electrons are trapped, the nearby metal or pair of metals whose spheres gain most s electrons in r²SCAN. Beside an H, those must also match the metals that hold the electrons in our DFT code. If that leaves no O or no metal, the most changed one is added, which is that within 4 Å whose 1s level the defect moves most, up or down. In, Ga and Zn count as bonded to O within 2.65, 2.35 and 2.5 Å, and to H within 2.45, 2.2 and 2.25, and H to O within 1.3. An initial-state shift can have the wrong sign beside a defect: in our first 450 or so defects, r²SCAN's hole added 0.4 to 1.0 eV at a hydroxyl, and took 0.3 to 1.0 eV from a metal with trapped electrons, 0.2 ± 0.1 from a hydride's metal and 0.1 ± 0.2 from an O beside a vacancy. Beside a charged defect that was alone, with no free carriers, the shifts would be roughly 0.2 eV higher for each positive charge and lower for each negative one, which can be 100% of them, and that isn't added. The few drawn atoms leave the zero of the shifts with a hole unsure by about 0.04 eV, or 8% of a shift of 0.5 eV. In five defects' cells, a cutoff of 600 eV or four k-points moved r²SCAN's shifts by at most 0.01 eV, or 2% of their mean size. Between gases, such shifts were within about 5% of those of PySCF with all electrons, though each metal had only two or three gases. No larger cell was tried, and no second code has repeated a film. Against hydroxyls' measured O 1s shifts in eight crystalline hydroxides and oxyhydroxides, r²SCAN's were 14% (0.16 eV) off on average, mostly too small, which passes our bar of 25%. LAK's and HSE06's were 12% off. In amorphous InGaZnO₄, ZnGa₂O₄ and ZnAl₂O₄, seven separations of O 1s from a metal's line, less the same in that metal's own oxide, were 92% (0.23 eV) off in r²SCAN, which misses that bar, though the sources themselves scatter by 0.1 to 0.3 eV. The shifts of metal–metal bonds in GaSe and InSe had the right sign and were 33% too small, but are too few for a test. No shift at a vacancy or a hydride was checked."], "members": [{"member": "cell 1, site 108", "note": "Its form is of a sort that usually isn't the lowest at this charge.", "r²SCAN": -0.19}, {"member": "cell 1, site 110", "note": "Its form is of a sort that usually isn't the lowest at this charge.", "r²SCAN": -0.16}, {"member": "cell 1, site 118", "note": "Its form leaves a lasting rearrangement of the film. Its form is of a sort that usually isn't the lowest at this charge.", "r²SCAN": -0.01}, {"member": "cell 1, site 163", "note": "Its form is of a sort that usually isn't the lowest at this charge.", "r²SCAN": -0.16}, {"member": "cell 2, site 113", "note": "Its form is of a sort that usually isn't the lowest at this charge.", "r²SCAN": -0.1}, {"member": "cell 2, site 135", "note": "Its form leaves a lasting rearrangement of the film. Its form is of a sort that usually isn't the lowest at this charge.", "r²SCAN": -0.1}, {"member": "cell 2, site 151", "note": "Its form is of a sort that usually isn't the lowest at this charge.", "r²SCAN": -0.2}, {"member": "cell 2, site 94", "note": "Its form leaves a lasting rearrangement of the film. Its form is of a sort that usually isn't the lowest at this charge.", "r²SCAN": 0.05}, {"member": "cell 3, site 105", "note": "Its form is of a sort that usually isn't the lowest at this charge.", "r²SCAN": -0.24}, {"member": "cell 3, site 114", "note": "Its form is of a sort that usually isn't the lowest at this charge.", "r²SCAN": -0.27}, {"member": "cell 3, site 125", "note": "Its form is of a sort that usually isn't the lowest at this charge.", "r²SCAN": 0.04}, {"member": "cell 3, site 164", "note": "Its form is of a sort that usually isn't the lowest at this charge.", "r²SCAN": -0.08}, {"member": "cell 4, site 101", "note": "Its form is of a sort that usually isn't the lowest at this charge.", "r²SCAN": -0.15}, {"member": "cell 4, site 110", "note": "Its form is of a sort that usually isn't the lowest at this charge.", "r²SCAN": 0.04}, {"member": "cell 4, site 115", "note": "Its form leaves a lasting rearrangement of the film. Its form is of a sort that usually isn't the lowest at this charge.", "r²SCAN": -0.13}, {"member": "cell 4, site 84", "note": "Its form is of a sort that usually isn't the lowest at this charge.", "r²SCAN": -0.12}, {"member": "cell 5, site 160", "note": "Its form is of a sort that usually isn't the lowest at this charge.", "r²SCAN": -0.15}, {"member": "cell 5, site 82", "note": "Its form is of a sort that usually isn't the lowest at this charge.", "r²SCAN": -0.19}, {"member": "cell 5, site 83", "note": "Its form is of a sort that usually isn't the lowest at this charge.", "r²SCAN": 0.05}, {"member": "cell 5, site 89", "note": "Its form is of a sort that usually isn't the lowest at this charge.", "r²SCAN": -0.09}, {"member": "cell 6, site 122", "note": "Its form is of a sort that usually isn't the lowest at this charge.", "r²SCAN": -0.18}, {"member": "cell 6, site 130", "note": "Its form leaves a lasting rearrangement of the film. Its form is of a sort that usually isn't the lowest at this charge.", "r²SCAN": -0.1}, {"member": "cell 6, site 143", "note": "Its form leaves a lasting rearrangement of the film. Its form is of a sort that usually isn't the lowest at this charge.", "r²SCAN": -0.07}, {"member": "cell 6, site 78", "note": "Its form is of a sort that usually isn't the lowest at this charge.", "r²SCAN": -0.01}]}, {"quantity": "the change from the perfect film in the number of the cell's O with an initial-state shift of over +0.8 eV at charge −1", "methods_and_checks": ["Plane-wave PAW DFT in VASP 6.6.1, with the potentials In_d, Ga_d_GW, Zn, O and H, at 450 eV, in a periodic amorphous cell of about 72 metal atoms, made self-consistent at the one k-point (¼, ¼, ¼). Each run begins with a rough one in PBEsol, which in a charged cell gives a BRMIX warning, as it starts from neutral atoms. Every run is a single point at a structure that r²SCAN relaxed in our DFT code, in a cell that a learned potential had quenched. A defect's structure is a minimum from a search about one site. It needn't be the lowest there, nor its charge the stable one. The cell has one defect for about 100 O, and a uniform background cancels any charge. Its O are matched to the perfect film's by the least movement, which also names any vacant site, and a distance from the defect is from the nearest of that site and its H. r²SCAN and LAK are meta-GGAs, and HSE06 is a screened hybrid. A shift is a core electron's binding energy, as XPS sees it, less its element's mean in the perfect cell. An initial-state shift has no hole, and is that of the depth of r²SCAN's 1s level, for the metals too. A shift with the hole comes from the cost in total energy of taking an electron from one atom's O 1s, In 3d, Ga 2p or Zn 2p shell and out of the cell, while the valence electrons relax, without spin, and the atoms and the other core electrons are held. That cost less the 1s level's depth is set against its mean over eight O, or two atoms of that metal, drawn at random from the perfect cell, and the difference is added to the initial-state shift. A defect's cell is aligned with the perfect one on the levels of the half of the atoms that lie furthest from the defect. The atoms described are any hydroxyl's O, the nearest metal to any H on metal and, where electrons are trapped, the nearby metal or pair of metals whose spheres gain most s electrons in r²SCAN. Beside an H, those must also match the metals that hold the electrons in our DFT code. If that leaves no O or no metal, the most changed one is added, which is that within 4 Å whose 1s level the defect moves most, up or down. In, Ga and Zn count as bonded to O within 2.65, 2.35 and 2.5 Å, and to H within 2.45, 2.2 and 2.25, and H to O within 1.3. An initial-state shift can have the wrong sign beside a defect: in our first 450 or so defects, r²SCAN's hole added 0.4 to 1.0 eV at a hydroxyl, and took 0.3 to 1.0 eV from a metal with trapped electrons, 0.2 ± 0.1 from a hydride's metal and 0.1 ± 0.2 from an O beside a vacancy. Beside a charged defect that was alone, with no free carriers, the shifts would be roughly 0.2 eV higher for each positive charge and lower for each negative one, which can be 100% of them, and that isn't added. The few drawn atoms leave the zero of the shifts with a hole unsure by about 0.04 eV, or 8% of a shift of 0.5 eV. In five defects' cells, a cutoff of 600 eV or four k-points moved r²SCAN's shifts by at most 0.01 eV, or 2% of their mean size. Between gases, such shifts were within about 5% of those of PySCF with all electrons, though each metal had only two or three gases. No larger cell was tried, and no second code has repeated a film. Against hydroxyls' measured O 1s shifts in eight crystalline hydroxides and oxyhydroxides, r²SCAN's were 14% (0.16 eV) off on average, mostly too small, which passes our bar of 25%. LAK's and HSE06's were 12% off. In amorphous InGaZnO₄, ZnGa₂O₄ and ZnAl₂O₄, seven separations of O 1s from a metal's line, less the same in that metal's own oxide, were 92% (0.23 eV) off in r²SCAN, which misses that bar, though the sources themselves scatter by 0.1 to 0.3 eV. The shifts of metal–metal bonds in GaSe and InSe had the right sign and were 33% too small, but are too few for a test. No shift at a vacancy or a hydride was checked."], "members": [{"member": "cell 1, site 108", "note": "Its form is of a sort that usually isn't the lowest at this charge.", "r²SCAN": 1.0}, {"member": "cell 1, site 110", "note": "Its form is of a sort that usually isn't the lowest at this charge.", "r²SCAN": 1.0}, {"member": "cell 1, site 118", "note": "Its form leaves a lasting rearrangement of the film. Its form is of a sort that usually isn't the lowest at this charge.", "r²SCAN": 0.0}, {"member": "cell 1, site 163", "note": "Its form is of a sort that usually isn't the lowest at this charge.", "r²SCAN": 1.0}, {"member": "cell 2, site 113", "note": "Its form is of a sort that usually isn't the lowest at this charge.", "r²SCAN": 0.0}, {"member": "cell 2, site 135", "note": "Its form leaves a lasting rearrangement of the film. Its form is of a sort that usually isn't the lowest at this charge.", "r²SCAN": -1.0}, {"member": "cell 2, site 151", "note": "Its form is of a sort that usually isn't the lowest at this charge.", "r²SCAN": 0.0}, {"member": "cell 2, site 94", "note": "Its form leaves a lasting rearrangement of the film. Its form is of a sort that usually isn't the lowest at this charge.", "r²SCAN": 0.0}, {"member": "cell 3, site 105", "note": "Its form is of a sort that usually isn't the lowest at this charge.", "r²SCAN": 0.0}, {"member": "cell 3, site 114", "note": "Its form is of a sort that usually isn't the lowest at this charge.", "r²SCAN": 0.0}, {"member": "cell 3, site 125", "note": "Its form is of a sort that usually isn't the lowest at this charge.", "r²SCAN": 1.0}, {"member": "cell 3, site 164", "note": "Its form is of a sort that usually isn't the lowest at this charge.", "r²SCAN": 0.0}, {"member": "cell 4, site 101", "note": "Its form is of a sort that usually isn't the lowest at this charge.", "r²SCAN": 0.0}, {"member": "cell 4, site 110", "note": "Its form is of a sort that usually isn't the lowest at this charge.", "r²SCAN": -1.0}, {"member": "cell 4, site 115", "note": "Its form leaves a lasting rearrangement of the film. Its form is of a sort that usually isn't the lowest at this charge.", "r²SCAN": 0.0}, {"member": "cell 4, site 84", "note": "Its form is of a sort that usually isn't the lowest at this charge.", "r²SCAN": 0.0}, {"member": "cell 5, site 160", "note": "Its form is of a sort that usually isn't the lowest at this charge.", "r²SCAN": -2.0}, {"member": "cell 5, site 82", "note": "Its form is of a sort that usually isn't the lowest at this charge.", "r²SCAN": -1.0}, {"member": "cell 5, site 83", "note": "Its form is of a sort that usually isn't the lowest at this charge.", "r²SCAN": -1.0}, {"member": "cell 5, site 89", "note": "Its form is of a sort that usually isn't the lowest at this charge.", "r²SCAN": 0.0}, {"member": "cell 6, site 122", "note": "Its form is of a sort that usually isn't the lowest at this charge.", "r²SCAN": 0.0}, {"member": "cell 6, site 130", "note": "Its form leaves a lasting rearrangement of the film. Its form is of a sort that usually isn't the lowest at this charge.", "r²SCAN": 0.0}, {"member": "cell 6, site 143", "note": "Its form leaves a lasting rearrangement of the film. Its form is of a sort that usually isn't the lowest at this charge.", "r²SCAN": 0.0}, {"member": "cell 6, site 78", "note": "Its form is of a sort that usually isn't the lowest at this charge.", "r²SCAN": 0.0}]}, {"quantity": "the change from the perfect film in the mean initial-state shift of the O other than a hydroxyl's within 4 Å of the defect at charge −1 (with two electrons trapped on metals), in eV", "methods_and_checks": ["Plane-wave PAW DFT in VASP 6.6.1, with the potentials In_d, Ga_d_GW, Zn, O and H, at 450 eV, in a periodic amorphous cell of about 72 metal atoms, made self-consistent at the one k-point (¼, ¼, ¼). Each run begins with a rough one in PBEsol, which in a charged cell gives a BRMIX warning, as it starts from neutral atoms. Every run is a single point at a structure that r²SCAN relaxed in our DFT code, in a cell that a learned potential had quenched. A defect's structure is a minimum from a search about one site. It needn't be the lowest there, nor its charge the stable one. The cell has one defect for about 100 O, and a uniform background cancels any charge. Its O are matched to the perfect film's by the least movement, which also names any vacant site, and a distance from the defect is from the nearest of that site and its H. r²SCAN and LAK are meta-GGAs, and HSE06 is a screened hybrid. A shift is a core electron's binding energy, as XPS sees it, less its element's mean in the perfect cell. An initial-state shift has no hole, and is that of the depth of r²SCAN's 1s level, for the metals too. A shift with the hole comes from the cost in total energy of taking an electron from one atom's O 1s, In 3d, Ga 2p or Zn 2p shell and out of the cell, while the valence electrons relax, without spin, and the atoms and the other core electrons are held. That cost less the 1s level's depth is set against its mean over eight O, or two atoms of that metal, drawn at random from the perfect cell, and the difference is added to the initial-state shift. A defect's cell is aligned with the perfect one on the levels of the half of the atoms that lie furthest from the defect. The atoms described are any hydroxyl's O, the nearest metal to any H on metal and, where electrons are trapped, the nearby metal or pair of metals whose spheres gain most s electrons in r²SCAN. Beside an H, those must also match the metals that hold the electrons in our DFT code. If that leaves no O or no metal, the most changed one is added, which is that within 4 Å whose 1s level the defect moves most, up or down. In, Ga and Zn count as bonded to O within 2.65, 2.35 and 2.5 Å, and to H within 2.45, 2.2 and 2.25, and H to O within 1.3. An initial-state shift can have the wrong sign beside a defect: in our first 450 or so defects, r²SCAN's hole added 0.4 to 1.0 eV at a hydroxyl, and took 0.3 to 1.0 eV from a metal with trapped electrons, 0.2 ± 0.1 from a hydride's metal and 0.1 ± 0.2 from an O beside a vacancy. Beside a charged defect that was alone, with no free carriers, the shifts would be roughly 0.2 eV higher for each positive charge and lower for each negative one, which can be 100% of them, and that isn't added. The few drawn atoms leave the zero of the shifts with a hole unsure by about 0.04 eV, or 8% of a shift of 0.5 eV. In five defects' cells, a cutoff of 600 eV or four k-points moved r²SCAN's shifts by at most 0.01 eV, or 2% of their mean size. Between gases, such shifts were within about 5% of those of PySCF with all electrons, though each metal had only two or three gases. No larger cell was tried, and no second code has repeated a film. Against hydroxyls' measured O 1s shifts in eight crystalline hydroxides and oxyhydroxides, r²SCAN's were 14% (0.16 eV) off on average, mostly too small, which passes our bar of 25%. LAK's and HSE06's were 12% off. In amorphous InGaZnO₄, ZnGa₂O₄ and ZnAl₂O₄, seven separations of O 1s from a metal's line, less the same in that metal's own oxide, were 92% (0.23 eV) off in r²SCAN, which misses that bar, though the sources themselves scatter by 0.1 to 0.3 eV. The shifts of metal–metal bonds in GaSe and InSe had the right sign and were 33% too small, but are too few for a test. No shift at a vacancy or a hydride was checked."], "members": [{"member": "cell 1, site 108", "note": "Its form is shallow in r²SCAN, and may ionise in a larger cell. Its form lies over another that a wider search found at its site. Its form is of a sort that in HSE06 is almost never as stable as charge +1, except in Ga-rich films with no In.", "r²SCAN": 0.02}, {"member": "cell 1, site 110", "note": "Its form is shallow in r²SCAN, and may ionise in a larger cell. Its form leaves a lasting rearrangement of the film. Its form lies over another that a wider search found at its site. Its form is of a sort that in HSE06 is almost never as stable as charge +1, except in Ga-rich films with no In.", "r²SCAN": 0.17}, {"member": "cell 1, site 118", "note": "Its form is shallow in r²SCAN, and may ionise in a larger cell. Its form is of a sort that in HSE06 is almost never as stable as charge +1, except in Ga-rich films with no In.", "r²SCAN": 0.1}, {"member": "cell 1, site 163", "note": "Its form is shallow in r²SCAN, and may ionise in a larger cell. Its form leaves a lasting rearrangement of the film. Its form is of a sort that in HSE06 is almost never as stable as charge +1, except in Ga-rich films with no In.", "r²SCAN": -0.01}, {"member": "cell 2, site 113", "note": "Its form is shallow in r²SCAN, and may ionise in a larger cell. Its form leaves a lasting rearrangement of the film. Its form is of a sort that in HSE06 is almost never as stable as charge +1, except in Ga-rich films with no In.", "r²SCAN": -0.08}, {"member": "cell 2, site 135", "note": "Its form is of a sort that in HSE06 is almost never as stable as charge +1, except in Ga-rich films with no In.", "r²SCAN": -0.09}, {"member": "cell 2, site 151", "note": "Its form leaves a lasting rearrangement of the film. Its form is of a sort that in HSE06 is almost never as stable as charge +1, except in Ga-rich films with no In.", "r²SCAN": -0.04}, {"member": "cell 2, site 94", "note": "Its form is shallow in r²SCAN, and may ionise in a larger cell. Its form leaves a lasting rearrangement of the film. Its form is of a sort that in HSE06 is almost never as stable as charge +1, except in Ga-rich films with no In.", "r²SCAN": -0.01}, {"member": "cell 3, site 105", "note": "Its form is shallow in r²SCAN, and may ionise in a larger cell. Its form leaves a lasting rearrangement of the film. Its form lies over another that a wider search found at its site. Its form is of a sort that in HSE06 is almost never as stable as charge +1, except in Ga-rich films with no In.", "r²SCAN": -0.16}, {"member": "cell 3, site 105, from a search of the whole cell", "note": "Its form is shallow in r²SCAN, and may ionise in a larger cell. Its form leaves a lasting rearrangement of the film. Its form is of a sort that in HSE06 is almost never as stable as charge +1, except in Ga-rich films with no In.", "r²SCAN": 0.12}, {"member": "cell 3, site 114", "note": "Its form is shallow in r²SCAN, and may ionise in a larger cell. Its form is of a sort that in HSE06 is almost never as stable as charge +1, except in Ga-rich films with no In. Its form relaxes to another structure in HSE06.", "r²SCAN": -0.06}, {"member": "cell 3, site 125", "note": "Its form is shallow in r²SCAN, and may ionise in a larger cell. Its form is of a sort that in HSE06 is almost never as stable as charge +1, except in Ga-rich films with no In.", "r²SCAN": -0.02}, {"member": "cell 3, site 164", "note": "Its form is shallow in r²SCAN, and may ionise in a larger cell. Its form leaves a lasting rearrangement of the film. Its form is of a sort that in HSE06 is almost never as stable as charge +1, except in Ga-rich films with no In.", "r²SCAN": 0.09}, {"member": "cell 4, site 101", "note": "Its form leaves a lasting rearrangement of the film. Its form lies over another that a wider search found at its site. Its form is of a sort that in HSE06 is almost never as stable as charge +1, except in Ga-rich films with no In. Its form relaxes to another structure in HSE06.", "r²SCAN": -0.06}, {"member": "cell 4, site 110", "note": "Its form leaves a lasting rearrangement of the film. Its form is of a sort that in HSE06 is almost never as stable as charge +1, except in Ga-rich films with no In.", "r²SCAN": -0.16}, {"member": "cell 4, site 115", "note": "Its form is shallow in r²SCAN, and may ionise in a larger cell. Its form leaves a lasting rearrangement of the film. Its form is of a sort that in HSE06 is almost never as stable as charge +1, except in Ga-rich films with no In.", "r²SCAN": 0.04}, {"member": "cell 4, site 84", "note": "Its form is shallow in r²SCAN, and may ionise in a larger cell. Its form leaves a lasting rearrangement of the film. Its form is of a sort that in HSE06 is almost never as stable as charge +1, except in Ga-rich films with no In.", "r²SCAN": -0.09}, {"member": "cell 5, site 160", "note": "Its form is shallow in r²SCAN, and may ionise in a larger cell. Its form leaves a lasting rearrangement of the film. Its form is of a sort that in HSE06 is almost never as stable as charge +1, except in Ga-rich films with no In.", "r²SCAN": -0.14}, {"member": "cell 5, site 82", "note": "Its form is shallow in r²SCAN, and may ionise in a larger cell. Its form lies over another that a wider search found at its site. Its form is of a sort that in HSE06 is almost never as stable as charge +1, except in Ga-rich films with no In.", "r²SCAN": 0.02}, {"member": "cell 5, site 83", "note": "Its form is shallow in r²SCAN, and may ionise in a larger cell. Its form leaves a lasting rearrangement of the film. Its form lies over another that a wider search found at its site. Its form is of a sort that in HSE06 is almost never as stable as charge +1, except in Ga-rich films with no In.", "r²SCAN": 0.08}, {"member": "cell 5, site 89", "note": "Its form leaves a lasting rearrangement of the film. Its form is of a sort that in HSE06 is almost never as stable as charge +1, except in Ga-rich films with no In.", "r²SCAN": -0.09}, {"member": "cell 6, site 122", "note": "Its form leaves a lasting rearrangement of the film. Its form is of a sort that in HSE06 is almost never as stable as charge +1, except in Ga-rich films with no In.", "r²SCAN": -0.05}, {"member": "cell 6, site 130", "note": "Its form is shallow in r²SCAN, and may ionise in a larger cell. Its form leaves a lasting rearrangement of the film. Its form is of a sort that in HSE06 is almost never as stable as charge +1, except in Ga-rich films with no In.", "r²SCAN": -0.06}, {"member": "cell 6, site 143", "note": "Its form is shallow in r²SCAN, and may ionise in a larger cell. Its form leaves a lasting rearrangement of the film. Its form lies over another that a wider search found at its site. Its form is of a sort that in HSE06 is almost never as stable as charge +1, except in Ga-rich films with no In. Its form relaxes to another structure in HSE06.", "r²SCAN": -0.2}, {"member": "cell 6, site 143, from a search of the whole cell", "note": "Its form is shallow in r²SCAN, and may ionise in a larger cell. Its form is of a sort that in HSE06 is almost never as stable as charge +1, except in Ga-rich films with no In.", "r²SCAN": -0.13}, {"member": "cell 6, site 78", "note": "Its form is shallow in r²SCAN, and may ionise in a larger cell. Its form is of a sort that in HSE06 is almost never as stable as charge +1, except in Ga-rich films with no In.", "r²SCAN": -0.06}]}, {"quantity": "the change from the perfect film in the number of the cell's O other than a hydroxyl's with an initial-state shift of over +0.8 eV at charge −1 (with two electrons trapped on metals)", "methods_and_checks": ["Plane-wave PAW DFT in VASP 6.6.1, with the potentials In_d, Ga_d_GW, Zn, O and H, at 450 eV, in a periodic amorphous cell of about 72 metal atoms, made self-consistent at the one k-point (¼, ¼, ¼). Each run begins with a rough one in PBEsol, which in a charged cell gives a BRMIX warning, as it starts from neutral atoms. Every run is a single point at a structure that r²SCAN relaxed in our DFT code, in a cell that a learned potential had quenched. A defect's structure is a minimum from a search about one site. It needn't be the lowest there, nor its charge the stable one. The cell has one defect for about 100 O, and a uniform background cancels any charge. Its O are matched to the perfect film's by the least movement, which also names any vacant site, and a distance from the defect is from the nearest of that site and its H. r²SCAN and LAK are meta-GGAs, and HSE06 is a screened hybrid. A shift is a core electron's binding energy, as XPS sees it, less its element's mean in the perfect cell. An initial-state shift has no hole, and is that of the depth of r²SCAN's 1s level, for the metals too. A shift with the hole comes from the cost in total energy of taking an electron from one atom's O 1s, In 3d, Ga 2p or Zn 2p shell and out of the cell, while the valence electrons relax, without spin, and the atoms and the other core electrons are held. That cost less the 1s level's depth is set against its mean over eight O, or two atoms of that metal, drawn at random from the perfect cell, and the difference is added to the initial-state shift. A defect's cell is aligned with the perfect one on the levels of the half of the atoms that lie furthest from the defect. The atoms described are any hydroxyl's O, the nearest metal to any H on metal and, where electrons are trapped, the nearby metal or pair of metals whose spheres gain most s electrons in r²SCAN. Beside an H, those must also match the metals that hold the electrons in our DFT code. If that leaves no O or no metal, the most changed one is added, which is that within 4 Å whose 1s level the defect moves most, up or down. In, Ga and Zn count as bonded to O within 2.65, 2.35 and 2.5 Å, and to H within 2.45, 2.2 and 2.25, and H to O within 1.3. An initial-state shift can have the wrong sign beside a defect: in our first 450 or so defects, r²SCAN's hole added 0.4 to 1.0 eV at a hydroxyl, and took 0.3 to 1.0 eV from a metal with trapped electrons, 0.2 ± 0.1 from a hydride's metal and 0.1 ± 0.2 from an O beside a vacancy. Beside a charged defect that was alone, with no free carriers, the shifts would be roughly 0.2 eV higher for each positive charge and lower for each negative one, which can be 100% of them, and that isn't added. The few drawn atoms leave the zero of the shifts with a hole unsure by about 0.04 eV, or 8% of a shift of 0.5 eV. In five defects' cells, a cutoff of 600 eV or four k-points moved r²SCAN's shifts by at most 0.01 eV, or 2% of their mean size. Between gases, such shifts were within about 5% of those of PySCF with all electrons, though each metal had only two or three gases. No larger cell was tried, and no second code has repeated a film. Against hydroxyls' measured O 1s shifts in eight crystalline hydroxides and oxyhydroxides, r²SCAN's were 14% (0.16 eV) off on average, mostly too small, which passes our bar of 25%. LAK's and HSE06's were 12% off. In amorphous InGaZnO₄, ZnGa₂O₄ and ZnAl₂O₄, seven separations of O 1s from a metal's line, less the same in that metal's own oxide, were 92% (0.23 eV) off in r²SCAN, which misses that bar, though the sources themselves scatter by 0.1 to 0.3 eV. The shifts of metal–metal bonds in GaSe and InSe had the right sign and were 33% too small, but are too few for a test. No shift at a vacancy or a hydride was checked."], "members": [{"member": "cell 1, site 108", "note": "Its form is shallow in r²SCAN, and may ionise in a larger cell. Its form lies over another that a wider search found at its site. Its form is of a sort that in HSE06 is almost never as stable as charge +1, except in Ga-rich films with no In.", "r²SCAN": 0.0}, {"member": "cell 1, site 110", "note": "Its form is shallow in r²SCAN, and may ionise in a larger cell. Its form leaves a lasting rearrangement of the film. Its form lies over another that a wider search found at its site. Its form is of a sort that in HSE06 is almost never as stable as charge +1, except in Ga-rich films with no In.", "r²SCAN": -2.0}, {"member": "cell 1, site 118", "note": "Its form is shallow in r²SCAN, and may ionise in a larger cell. Its form is of a sort that in HSE06 is almost never as stable as charge +1, except in Ga-rich films with no In.", "r²SCAN": -1.0}, {"member": "cell 1, site 163", "note": "Its form is shallow in r²SCAN, and may ionise in a larger cell. Its form leaves a lasting rearrangement of the film. Its form is of a sort that in HSE06 is almost never as stable as charge +1, except in Ga-rich films with no In.", "r²SCAN": -2.0}, {"member": "cell 2, site 113", "note": "Its form is shallow in r²SCAN, and may ionise in a larger cell. Its form leaves a lasting rearrangement of the film. Its form is of a sort that in HSE06 is almost never as stable as charge +1, except in Ga-rich films with no In.", "r²SCAN": -1.0}, {"member": "cell 2, site 135", "note": "Its form is of a sort that in HSE06 is almost never as stable as charge +1, except in Ga-rich films with no In.", "r²SCAN": -1.0}, {"member": "cell 2, site 151", "note": "Its form leaves a lasting rearrangement of the film. Its form is of a sort that in HSE06 is almost never as stable as charge +1, except in Ga-rich films with no In.", "r²SCAN": 0.0}, {"member": "cell 2, site 94", "note": "Its form is shallow in r²SCAN, and may ionise in a larger cell. Its form leaves a lasting rearrangement of the film. Its form is of a sort that in HSE06 is almost never as stable as charge +1, except in Ga-rich films with no In.", "r²SCAN": 0.0}, {"member": "cell 3, site 105", "note": "Its form is shallow in r²SCAN, and may ionise in a larger cell. Its form leaves a lasting rearrangement of the film. Its form lies over another that a wider search found at its site. Its form is of a sort that in HSE06 is almost never as stable as charge +1, except in Ga-rich films with no In.", "r²SCAN": 0.0}, {"member": "cell 3, site 105, from a search of the whole cell", "note": "Its form is shallow in r²SCAN, and may ionise in a larger cell. Its form leaves a lasting rearrangement of the film. Its form is of a sort that in HSE06 is almost never as stable as charge +1, except in Ga-rich films with no In.", "r²SCAN": 0.0}, {"member": "cell 3, site 114", "note": "Its form is shallow in r²SCAN, and may ionise in a larger cell. Its form is of a sort that in HSE06 is almost never as stable as charge +1, except in Ga-rich films with no In. Its form relaxes to another structure in HSE06.", "r²SCAN": 0.0}, {"member": "cell 3, site 125", "note": "Its form is shallow in r²SCAN, and may ionise in a larger cell. Its form is of a sort that in HSE06 is almost never as stable as charge +1, except in Ga-rich films with no In.", "r²SCAN": 0.0}, {"member": "cell 3, site 164", "note": "Its form is shallow in r²SCAN, and may ionise in a larger cell. Its form leaves a lasting rearrangement of the film. Its form is of a sort that in HSE06 is almost never as stable as charge +1, except in Ga-rich films with no In.", "r²SCAN": 0.0}, {"member": "cell 4, site 101", "note": "Its form leaves a lasting rearrangement of the film. Its form lies over another that a wider search found at its site. Its form is of a sort that in HSE06 is almost never as stable as charge +1, except in Ga-rich films with no In. Its form relaxes to another structure in HSE06.", "r²SCAN": 1.0}, {"member": "cell 4, site 110", "note": "Its form leaves a lasting rearrangement of the film. Its form is of a sort that in HSE06 is almost never as stable as charge +1, except in Ga-rich films with no In.", "r²SCAN": 0.0}, {"member": "cell 4, site 115", "note": "Its form is shallow in r²SCAN, and may ionise in a larger cell. Its form leaves a lasting rearrangement of the film. Its form is of a sort that in HSE06 is almost never as stable as charge +1, except in Ga-rich films with no In.", "r²SCAN": -1.0}, {"member": "cell 4, site 84", "note": "Its form is shallow in r²SCAN, and may ionise in a larger cell. Its form leaves a lasting rearrangement of the film. Its form is of a sort that in HSE06 is almost never as stable as charge +1, except in Ga-rich films with no In.", "r²SCAN": 1.0}, {"member": "cell 5, site 160", "note": "Its form is shallow in r²SCAN, and may ionise in a larger cell. Its form leaves a lasting rearrangement of the film. Its form is of a sort that in HSE06 is almost never as stable as charge +1, except in Ga-rich films with no In.", "r²SCAN": -1.0}, {"member": "cell 5, site 82", "note": "Its form is shallow in r²SCAN, and may ionise in a larger cell. Its form lies over another that a wider search found at its site. Its form is of a sort that in HSE06 is almost never as stable as charge +1, except in Ga-rich films with no In.", "r²SCAN": -1.0}, {"member": "cell 5, site 83", "note": "Its form is shallow in r²SCAN, and may ionise in a larger cell. Its form leaves a lasting rearrangement of the film. Its form lies over another that a wider search found at its site. Its form is of a sort that in HSE06 is almost never as stable as charge +1, except in Ga-rich films with no In.", "r²SCAN": 0.0}, {"member": "cell 5, site 89", "note": "Its form leaves a lasting rearrangement of the film. Its form is of a sort that in HSE06 is almost never as stable as charge +1, except in Ga-rich films with no In.", "r²SCAN": -2.0}, {"member": "cell 6, site 122", "note": "Its form leaves a lasting rearrangement of the film. Its form is of a sort that in HSE06 is almost never as stable as charge +1, except in Ga-rich films with no In.", "r²SCAN": 0.0}, {"member": "cell 6, site 130", "note": "Its form is shallow in r²SCAN, and may ionise in a larger cell. Its form leaves a lasting rearrangement of the film. Its form is of a sort that in HSE06 is almost never as stable as charge +1, except in Ga-rich films with no In.", "r²SCAN": 0.0}, {"member": "cell 6, site 143", "note": "Its form is shallow in r²SCAN, and may ionise in a larger cell. Its form leaves a lasting rearrangement of the film. Its form lies over another that a wider search found at its site. Its form is of a sort that in HSE06 is almost never as stable as charge +1, except in Ga-rich films with no In. Its form relaxes to another structure in HSE06.", "r²SCAN": 0.0}, {"member": "cell 6, site 143, from a search of the whole cell", "note": "Its form is shallow in r²SCAN, and may ionise in a larger cell. Its form is of a sort that in HSE06 is almost never as stable as charge +1, except in Ga-rich films with no In.", "r²SCAN": 0.0}, {"member": "cell 6, site 78", "note": "Its form is shallow in r²SCAN, and may ionise in a larger cell. Its form is of a sort that in HSE06 is almost never as stable as charge +1, except in Ga-rich films with no In.", "r²SCAN": 0.0}]}, {"quantity": "the change from the perfect film in the mean initial-state shift of the O other than a hydroxyl's within 4 Å of the defect at charge +1, in eV", "methods_and_checks": ["Plane-wave PAW DFT in VASP 6.6.1, with the potentials In_d, Ga_d_GW, Zn, O and H, at 450 eV, in a periodic amorphous cell of about 72 metal atoms, made self-consistent at the one k-point (¼, ¼, ¼). Each run begins with a rough one in PBEsol, which in a charged cell gives a BRMIX warning, as it starts from neutral atoms. Every run is a single point at a structure that r²SCAN relaxed in our DFT code, in a cell that a learned potential had quenched. A defect's structure is a minimum from a search about one site. It needn't be the lowest there, nor its charge the stable one. The cell has one defect for about 100 O, and a uniform background cancels any charge. Its O are matched to the perfect film's by the least movement, which also names any vacant site, and a distance from the defect is from the nearest of that site and its H. r²SCAN and LAK are meta-GGAs, and HSE06 is a screened hybrid. A shift is a core electron's binding energy, as XPS sees it, less its element's mean in the perfect cell. An initial-state shift has no hole, and is that of the depth of r²SCAN's 1s level, for the metals too. A shift with the hole comes from the cost in total energy of taking an electron from one atom's O 1s, In 3d, Ga 2p or Zn 2p shell and out of the cell, while the valence electrons relax, without spin, and the atoms and the other core electrons are held. That cost less the 1s level's depth is set against its mean over eight O, or two atoms of that metal, drawn at random from the perfect cell, and the difference is added to the initial-state shift. A defect's cell is aligned with the perfect one on the levels of the half of the atoms that lie furthest from the defect. The atoms described are any hydroxyl's O, the nearest metal to any H on metal and, where electrons are trapped, the nearby metal or pair of metals whose spheres gain most s electrons in r²SCAN. Beside an H, those must also match the metals that hold the electrons in our DFT code. If that leaves no O or no metal, the most changed one is added, which is that within 4 Å whose 1s level the defect moves most, up or down. In, Ga and Zn count as bonded to O within 2.65, 2.35 and 2.5 Å, and to H within 2.45, 2.2 and 2.25, and H to O within 1.3. An initial-state shift can have the wrong sign beside a defect: in our first 450 or so defects, r²SCAN's hole added 0.4 to 1.0 eV at a hydroxyl, and took 0.3 to 1.0 eV from a metal with trapped electrons, 0.2 ± 0.1 from a hydride's metal and 0.1 ± 0.2 from an O beside a vacancy. Beside a charged defect that was alone, with no free carriers, the shifts would be roughly 0.2 eV higher for each positive charge and lower for each negative one, which can be 100% of them, and that isn't added. The few drawn atoms leave the zero of the shifts with a hole unsure by about 0.04 eV, or 8% of a shift of 0.5 eV. In five defects' cells, a cutoff of 600 eV or four k-points moved r²SCAN's shifts by at most 0.01 eV, or 2% of their mean size. Between gases, such shifts were within about 5% of those of PySCF with all electrons, though each metal had only two or three gases. No larger cell was tried, and no second code has repeated a film. Against hydroxyls' measured O 1s shifts in eight crystalline hydroxides and oxyhydroxides, r²SCAN's were 14% (0.16 eV) off on average, mostly too small, which passes our bar of 25%. LAK's and HSE06's were 12% off. In amorphous InGaZnO₄, ZnGa₂O₄ and ZnAl₂O₄, seven separations of O 1s from a metal's line, less the same in that metal's own oxide, were 92% (0.23 eV) off in r²SCAN, which misses that bar, though the sources themselves scatter by 0.1 to 0.3 eV. The shifts of metal–metal bonds in GaSe and InSe had the right sign and were 33% too small, but are too few for a test. No shift at a vacancy or a hydride was checked."], "members": [{"member": "cell 1, site 108", "r²SCAN": 0.16}, {"member": "cell 1, site 110", "r²SCAN": 0.12}, {"member": "cell 1, site 118", "r²SCAN": 0.08}, {"member": "cell 1, site 163", "r²SCAN": 0.03}, {"member": "cell 2, site 113", "note": "Its form lies over another that a wider search found at its site.", "r²SCAN": 0.16}, {"member": "cell 2, site 113, from a later search", "note": "Its form leaves a lasting rearrangement of the film.", "r²SCAN": 0.03}, {"member": "cell 2, site 135", "r²SCAN": 0.05}, {"member": "cell 2, site 151", "note": "Its form leaves a lasting rearrangement of the film.", "r²SCAN": -0.01}, {"member": "cell 2, site 94", "r²SCAN": 0.04}, {"member": "cell 3, site 105", "note": "Its form leaves a lasting rearrangement of the film.", "r²SCAN": 0.08}, {"member": "cell 3, site 114", "r²SCAN": 0.05}, {"member": "cell 3, site 125", "r²SCAN": 0.13}, {"member": "cell 3, site 164", "r²SCAN": 0.05}, {"member": "cell 4, site 101", "note": "Its form relaxes to another structure in HSE06.", "r²SCAN": 0.14}, {"member": "cell 4, site 110", "note": "Its form leaves a lasting rearrangement of the film.", "r²SCAN": -0.13}, {"member": "cell 4, site 115", "r²SCAN": 0.1}, {"member": "cell 4, site 84", "r²SCAN": 0.15}, {"member": "cell 5, site 160", "note": "Its form leaves a lasting rearrangement of the film.", "r²SCAN": -0.08}, {"member": "cell 5, site 82", "r²SCAN": 0.15}, {"member": "cell 5, site 83", "note": "Its form lies over another that a wider search found at its site.", "r²SCAN": 0.12}, {"member": "cell 5, site 89", "r²SCAN": 0.07}, {"member": "cell 6, site 122", "note": "Its form leaves a lasting rearrangement of the film. Its form relaxes to another structure in HSE06.", "r²SCAN": -0.02}, {"member": "cell 6, site 130", "r²SCAN": 0.09}, {"member": "cell 6, site 143", "r²SCAN": 0.11}, {"member": "cell 6, site 78", "r²SCAN": 0.15}]}, {"quantity": "the change from the perfect film in the number of the cell's O other than a hydroxyl's with an initial-state shift of over +0.8 eV at charge +1", "methods_and_checks": ["Plane-wave PAW DFT in VASP 6.6.1, with the potentials In_d, Ga_d_GW, Zn, O and H, at 450 eV, in a periodic amorphous cell of about 72 metal atoms, made self-consistent at the one k-point (¼, ¼, ¼). Each run begins with a rough one in PBEsol, which in a charged cell gives a BRMIX warning, as it starts from neutral atoms. Every run is a single point at a structure that r²SCAN relaxed in our DFT code, in a cell that a learned potential had quenched. A defect's structure is a minimum from a search about one site. It needn't be the lowest there, nor its charge the stable one. The cell has one defect for about 100 O, and a uniform background cancels any charge. Its O are matched to the perfect film's by the least movement, which also names any vacant site, and a distance from the defect is from the nearest of that site and its H. r²SCAN and LAK are meta-GGAs, and HSE06 is a screened hybrid. A shift is a core electron's binding energy, as XPS sees it, less its element's mean in the perfect cell. An initial-state shift has no hole, and is that of the depth of r²SCAN's 1s level, for the metals too. A shift with the hole comes from the cost in total energy of taking an electron from one atom's O 1s, In 3d, Ga 2p or Zn 2p shell and out of the cell, while the valence electrons relax, without spin, and the atoms and the other core electrons are held. That cost less the 1s level's depth is set against its mean over eight O, or two atoms of that metal, drawn at random from the perfect cell, and the difference is added to the initial-state shift. A defect's cell is aligned with the perfect one on the levels of the half of the atoms that lie furthest from the defect. The atoms described are any hydroxyl's O, the nearest metal to any H on metal and, where electrons are trapped, the nearby metal or pair of metals whose spheres gain most s electrons in r²SCAN. Beside an H, those must also match the metals that hold the electrons in our DFT code. If that leaves no O or no metal, the most changed one is added, which is that within 4 Å whose 1s level the defect moves most, up or down. In, Ga and Zn count as bonded to O within 2.65, 2.35 and 2.5 Å, and to H within 2.45, 2.2 and 2.25, and H to O within 1.3. An initial-state shift can have the wrong sign beside a defect: in our first 450 or so defects, r²SCAN's hole added 0.4 to 1.0 eV at a hydroxyl, and took 0.3 to 1.0 eV from a metal with trapped electrons, 0.2 ± 0.1 from a hydride's metal and 0.1 ± 0.2 from an O beside a vacancy. Beside a charged defect that was alone, with no free carriers, the shifts would be roughly 0.2 eV higher for each positive charge and lower for each negative one, which can be 100% of them, and that isn't added. The few drawn atoms leave the zero of the shifts with a hole unsure by about 0.04 eV, or 8% of a shift of 0.5 eV. In five defects' cells, a cutoff of 600 eV or four k-points moved r²SCAN's shifts by at most 0.01 eV, or 2% of their mean size. Between gases, such shifts were within about 5% of those of PySCF with all electrons, though each metal had only two or three gases. No larger cell was tried, and no second code has repeated a film. Against hydroxyls' measured O 1s shifts in eight crystalline hydroxides and oxyhydroxides, r²SCAN's were 14% (0.16 eV) off on average, mostly too small, which passes our bar of 25%. LAK's and HSE06's were 12% off. In amorphous InGaZnO₄, ZnGa₂O₄ and ZnAl₂O₄, seven separations of O 1s from a metal's line, less the same in that metal's own oxide, were 92% (0.23 eV) off in r²SCAN, which misses that bar, though the sources themselves scatter by 0.1 to 0.3 eV. The shifts of metal–metal bonds in GaSe and InSe had the right sign and were 33% too small, but are too few for a test. No shift at a vacancy or a hydride was checked."], "members": [{"member": "cell 1, site 108", "r²SCAN": 2.0}, {"member": "cell 1, site 110", "r²SCAN": 0.0}, {"member": "cell 1, site 118", "r²SCAN": 1.0}, {"member": "cell 1, site 163", "r²SCAN": 1.0}, {"member": "cell 2, site 113", "note": "Its form lies over another that a wider search found at its site.", "r²SCAN": 1.0}, {"member": "cell 2, site 113, from a later search", "note": "Its form leaves a lasting rearrangement of the film.", "r²SCAN": 0.0}, {"member": "cell 2, site 135", "r²SCAN": 0.0}, {"member": "cell 2, site 151", "note": "Its form leaves a lasting rearrangement of the film.", "r²SCAN": 0.0}, {"member": "cell 2, site 94", "r²SCAN": 0.0}, {"member": "cell 3, site 105", "note": "Its form leaves a lasting rearrangement of the film.", "r²SCAN": 1.0}, {"member": "cell 3, site 114", "r²SCAN": 1.0}, {"member": "cell 3, site 125", "r²SCAN": 1.0}, {"member": "cell 3, site 164", "r²SCAN": 0.0}, {"member": "cell 4, site 101", "note": "Its form relaxes to another structure in HSE06.", "r²SCAN": 0.0}, {"member": "cell 4, site 110", "note": "Its form leaves a lasting rearrangement of the film.", "r²SCAN": 0.0}, {"member": "cell 4, site 115", "r²SCAN": 0.0}, {"member": "cell 4, site 84", "r²SCAN": 0.0}, {"member": "cell 5, site 160", "note": "Its form leaves a lasting rearrangement of the film.", "r²SCAN": -1.0}, {"member": "cell 5, site 82", "r²SCAN": 2.0}, {"member": "cell 5, site 83", "note": "Its form lies over another that a wider search found at its site.", "r²SCAN": -1.0}, {"member": "cell 5, site 89", "r²SCAN": 0.0}, {"member": "cell 6, site 122", "note": "Its form leaves a lasting rearrangement of the film. Its form relaxes to another structure in HSE06.", "r²SCAN": 0.0}, {"member": "cell 6, site 130", "r²SCAN": 0.0}, {"member": "cell 6, site 143", "r²SCAN": 0.0}, {"member": "cell 6, site 78", "r²SCAN": 0.0}]}, {"quantity": "the In 3d shift of the most changed metal within 4 Å at charge +1, with the hole, in eV", "methods_and_checks": ["Plane-wave PAW DFT in VASP 6.6.1, with the potentials In_d, Ga_d_GW, Zn, O and H, at 450 eV, in a periodic amorphous cell of about 72 metal atoms, made self-consistent at the one k-point (¼, ¼, ¼). Each run begins with a rough one in PBEsol, which in a charged cell gives a BRMIX warning, as it starts from neutral atoms. Every run is a single point at a structure that r²SCAN relaxed in our DFT code, in a cell that a learned potential had quenched. A defect's structure is a minimum from a search about one site. It needn't be the lowest there, nor its charge the stable one. The cell has one defect for about 100 O, and a uniform background cancels any charge. Its O are matched to the perfect film's by the least movement, which also names any vacant site, and a distance from the defect is from the nearest of that site and its H. r²SCAN and LAK are meta-GGAs, and HSE06 is a screened hybrid. A shift is a core electron's binding energy, as XPS sees it, less its element's mean in the perfect cell. An initial-state shift has no hole, and is that of the depth of r²SCAN's 1s level, for the metals too. A shift with the hole comes from the cost in total energy of taking an electron from one atom's O 1s, In 3d, Ga 2p or Zn 2p shell and out of the cell, while the valence electrons relax, without spin, and the atoms and the other core electrons are held. That cost less the 1s level's depth is set against its mean over eight O, or two atoms of that metal, drawn at random from the perfect cell, and the difference is added to the initial-state shift. A defect's cell is aligned with the perfect one on the levels of the half of the atoms that lie furthest from the defect. The atoms described are any hydroxyl's O, the nearest metal to any H on metal and, where electrons are trapped, the nearby metal or pair of metals whose spheres gain most s electrons in r²SCAN. Beside an H, those must also match the metals that hold the electrons in our DFT code. If that leaves no O or no metal, the most changed one is added, which is that within 4 Å whose 1s level the defect moves most, up or down. In, Ga and Zn count as bonded to O within 2.65, 2.35 and 2.5 Å, and to H within 2.45, 2.2 and 2.25, and H to O within 1.3. An initial-state shift can have the wrong sign beside a defect: in our first 450 or so defects, r²SCAN's hole added 0.4 to 1.0 eV at a hydroxyl, and took 0.3 to 1.0 eV from a metal with trapped electrons, 0.2 ± 0.1 from a hydride's metal and 0.1 ± 0.2 from an O beside a vacancy. Beside a charged defect that was alone, with no free carriers, the shifts would be roughly 0.2 eV higher for each positive charge and lower for each negative one, which can be 100% of them, and that isn't added. The few drawn atoms leave the zero of the shifts with a hole unsure by about 0.04 eV, or 8% of a shift of 0.5 eV. In five defects' cells, a cutoff of 600 eV or four k-points moved r²SCAN's shifts by at most 0.01 eV, or 2% of their mean size. Between gases, such shifts were within about 5% of those of PySCF with all electrons, though each metal had only two or three gases. No larger cell was tried, and no second code has repeated a film. Against hydroxyls' measured O 1s shifts in eight crystalline hydroxides and oxyhydroxides, r²SCAN's were 14% (0.16 eV) off on average, mostly too small, which passes our bar of 25%. LAK's and HSE06's were 12% off. In amorphous InGaZnO₄, ZnGa₂O₄ and ZnAl₂O₄, seven separations of O 1s from a metal's line, less the same in that metal's own oxide, were 92% (0.23 eV) off in r²SCAN, which misses that bar, though the sources themselves scatter by 0.1 to 0.3 eV. The shifts of metal–metal bonds in GaSe and InSe had the right sign and were 33% too small, but are too few for a test. No shift at a vacancy or a hydride was checked."], "members": [{"member": "cell 1, site 108, In 31 (6 O)", "r²SCAN": 0.27, "LAK": 0.3, "HSE06": 0.27}, {"member": "cell 1, site 110, In 7 (6 O)", "r²SCAN": 0.28, "LAK": 0.32, "HSE06": 0.28}, {"member": "cell 1, site 118, In 6 (6 O)", "r²SCAN": 0.1, "LAK": 0.11, "HSE06": 0.09}, {"member": "cell 2, site 113, In 39 (5 O)", "note": "Its form lies over another that a wider search found at its site.", "LAK": 0.84, "HSE06": 0.82}, {"member": "cell 2, site 113, from a later search, In 39 (6 O)", "note": "Its form leaves a lasting rearrangement of the film.", "r²SCAN": -0.2, "LAK": -0.19, "HSE06": -0.24}, {"member": "cell 3, site 114, In 30 (5 O)", "r²SCAN": 0.33, "LAK": 0.38, "HSE06": 0.34}, {"member": "cell 3, site 164, In 26 (5 O)", "r²SCAN": -0.13, "LAK": -0.12, "HSE06": -0.15}, {"member": "cell 4, site 110, In 10 (5 O)", "note": "Its form leaves a lasting rearrangement of the film.", "r²SCAN": 0.23, "HSE06": 0.25}, {"member": "cell 4, site 84, In 13 (5 O)", "r²SCAN": 0.35, "LAK": 0.35, "HSE06": 0.36}, {"member": "cell 5, site 82, In 33 (5 O)", "LAK": 0.19, "HSE06": 0.25}, {"member": "cell 5, site 89, In 29 (5 O)", "r²SCAN": 0.2, "LAK": 0.18, "HSE06": 0.24}, {"member": "cell 6, site 122, In 23 (5 O)", "note": "Its form leaves a lasting rearrangement of the film. Its form relaxes to another structure in HSE06.", "r²SCAN": 0.23, "LAK": 0.25, "HSE06": 0.25}, {"member": "cell 6, site 130, In 38 (5 O)", "HSE06": 0.22}, {"member": "cell 6, site 143, In 27 (6 O)", "r²SCAN": 0.34, "LAK": 0.37, "HSE06": 0.37}]}, {"quantity": "the In 3d shift of a metal with a share of the trapped electrons at charge −1 (with two electrons trapped on metals), with the hole, in eV", "methods_and_checks": ["Plane-wave PAW DFT in VASP 6.6.1, with the potentials In_d, Ga_d_GW, Zn, O and H, at 450 eV, in a periodic amorphous cell of about 72 metal atoms, made self-consistent at the one k-point (¼, ¼, ¼). Each run begins with a rough one in PBEsol, which in a charged cell gives a BRMIX warning, as it starts from neutral atoms. Every run is a single point at a structure that r²SCAN relaxed in our DFT code, in a cell that a learned potential had quenched. A defect's structure is a minimum from a search about one site. It needn't be the lowest there, nor its charge the stable one. The cell has one defect for about 100 O, and a uniform background cancels any charge. Its O are matched to the perfect film's by the least movement, which also names any vacant site, and a distance from the defect is from the nearest of that site and its H. r²SCAN and LAK are meta-GGAs, and HSE06 is a screened hybrid. A shift is a core electron's binding energy, as XPS sees it, less its element's mean in the perfect cell. An initial-state shift has no hole, and is that of the depth of r²SCAN's 1s level, for the metals too. A shift with the hole comes from the cost in total energy of taking an electron from one atom's O 1s, In 3d, Ga 2p or Zn 2p shell and out of the cell, while the valence electrons relax, without spin, and the atoms and the other core electrons are held. That cost less the 1s level's depth is set against its mean over eight O, or two atoms of that metal, drawn at random from the perfect cell, and the difference is added to the initial-state shift. A defect's cell is aligned with the perfect one on the levels of the half of the atoms that lie furthest from the defect. The atoms described are any hydroxyl's O, the nearest metal to any H on metal and, where electrons are trapped, the nearby metal or pair of metals whose spheres gain most s electrons in r²SCAN. Beside an H, those must also match the metals that hold the electrons in our DFT code. If that leaves no O or no metal, the most changed one is added, which is that within 4 Å whose 1s level the defect moves most, up or down. In, Ga and Zn count as bonded to O within 2.65, 2.35 and 2.5 Å, and to H within 2.45, 2.2 and 2.25, and H to O within 1.3. An initial-state shift can have the wrong sign beside a defect: in our first 450 or so defects, r²SCAN's hole added 0.4 to 1.0 eV at a hydroxyl, and took 0.3 to 1.0 eV from a metal with trapped electrons, 0.2 ± 0.1 from a hydride's metal and 0.1 ± 0.2 from an O beside a vacancy. Beside a charged defect that was alone, with no free carriers, the shifts would be roughly 0.2 eV higher for each positive charge and lower for each negative one, which can be 100% of them, and that isn't added. The few drawn atoms leave the zero of the shifts with a hole unsure by about 0.04 eV, or 8% of a shift of 0.5 eV. In five defects' cells, a cutoff of 600 eV or four k-points moved r²SCAN's shifts by at most 0.01 eV, or 2% of their mean size. Between gases, such shifts were within about 5% of those of PySCF with all electrons, though each metal had only two or three gases. No larger cell was tried, and no second code has repeated a film. Against hydroxyls' measured O 1s shifts in eight crystalline hydroxides and oxyhydroxides, r²SCAN's were 14% (0.16 eV) off on average, mostly too small, which passes our bar of 25%. LAK's and HSE06's were 12% off. In amorphous InGaZnO₄, ZnGa₂O₄ and ZnAl₂O₄, seven separations of O 1s from a metal's line, less the same in that metal's own oxide, were 92% (0.23 eV) off in r²SCAN, which misses that bar, though the sources themselves scatter by 0.1 to 0.3 eV. The shifts of metal–metal bonds in GaSe and InSe had the right sign and were 33% too small, but are too few for a test. No shift at a vacancy or a hydride was checked."], "members": [{"member": "cell 1, site 108, In 39 (4 O)", "note": "Its form is shallow in r²SCAN, and may ionise in a larger cell. Its form lies over another that a wider search found at its site. Its form is of a sort that in HSE06 is almost never as stable as charge +1, except in Ga-rich films with no In.", "r²SCAN": -0.23, "LAK": -0.25, "HSE06": -0.33}, {"member": "cell 1, site 110, In 16 (5 O)", "note": "Its form is shallow in r²SCAN, and may ionise in a larger cell. Its form leaves a lasting rearrangement of the film. Its form lies over another that a wider search found at its site. Its form is of a sort that in HSE06 is almost never as stable as charge +1, except in Ga-rich films with no In.", "r²SCAN": -0.43, "LAK": -0.46, "HSE06": -0.53}, {"member": "cell 1, site 118, In 24 (5 O)", "note": "Its form is shallow in r²SCAN, and may ionise in a larger cell. Its form is of a sort that in HSE06 is almost never as stable as charge +1, except in Ga-rich films with no In.", "r²SCAN": -0.43, "LAK": -0.46, "HSE06": -0.55}, {"member": "cell 1, site 163, In 20 (4 O)", "note": "Its form is shallow in r²SCAN, and may ionise in a larger cell. Its form leaves a lasting rearrangement of the film. Its form is of a sort that in HSE06 is almost never as stable as charge +1, except in Ga-rich films with no In.", "r²SCAN": -0.45, "LAK": -0.41, "HSE06": -0.57}, {"member": "cell 2, site 113, In 24 (4 O)", "note": "Its form is shallow in r²SCAN, and may ionise in a larger cell. Its form leaves a lasting rearrangement of the film. Its form is of a sort that in HSE06 is almost never as stable as charge +1, except in Ga-rich films with no In.", "r²SCAN": -0.6, "LAK": -0.66, "HSE06": -0.72}, {"member": "cell 2, site 113, In 7 (4 O)", "note": "Its form is shallow in r²SCAN, and may ionise in a larger cell. Its form leaves a lasting rearrangement of the film. Its form is of a sort that in HSE06 is almost never as stable as charge +1, except in Ga-rich films with no In.", "r²SCAN": -0.46, "LAK": -0.49, "HSE06": -0.55}, {"member": "cell 2, site 135, In 14 (3 O)", "note": "Its form is of a sort that in HSE06 is almost never as stable as charge +1, except in Ga-rich films with no In.", "r²SCAN": -0.37, "LAK": -0.37, "HSE06": -0.42}, {"member": "cell 2, site 151, In 17 (3 O)", "note": "Its form leaves a lasting rearrangement of the film. Its form is of a sort that in HSE06 is almost never as stable as charge +1, except in Ga-rich films with no In.", "r²SCAN": 0.02, "LAK": 0.04, "HSE06": 0.0}, {"member": "cell 2, site 151, In 22 (5 O)", "note": "Its form leaves a lasting rearrangement of the film. Its form is of a sort that in HSE06 is almost never as stable as charge +1, except in Ga-rich films with no In.", "r²SCAN": -0.07, "LAK": -0.06, "HSE06": -0.12}, {"member": "cell 2, site 94, In 35 (4 O)", "note": "Its form is shallow in r²SCAN, and may ionise in a larger cell. Its form leaves a lasting rearrangement of the film. Its form is of a sort that in HSE06 is almost never as stable as charge +1, except in Ga-rich films with no In.", "r²SCAN": -0.33, "LAK": -0.34, "HSE06": -0.42}, {"member": "cell 2, site 94, In 9 (5 O)", "note": "Its form is shallow in r²SCAN, and may ionise in a larger cell. Its form leaves a lasting rearrangement of the film. Its form is of a sort that in HSE06 is almost never as stable as charge +1, except in Ga-rich films with no In.", "r²SCAN": -0.48, "LAK": -0.51, "HSE06": -0.6}, {"member": "cell 3, site 105, In 19 (4 O)", "note": "Its form is shallow in r²SCAN, and may ionise in a larger cell. Its form leaves a lasting rearrangement of the film. Its form lies over another that a wider search found at its site. Its form is of a sort that in HSE06 is almost never as stable as charge +1, except in Ga-rich films with no In.", "r²SCAN": -0.85, "LAK": -0.9, "HSE06": -0.95}, {"member": "cell 3, site 105, from a search of the whole cell, In 16 (4 O)", "note": "Its form is shallow in r²SCAN, and may ionise in a larger cell. Its form leaves a lasting rearrangement of the film. Its form is of a sort that in HSE06 is almost never as stable as charge +1, except in Ga-rich films with no In.", "r²SCAN": -0.93, "LAK": -0.95, "HSE06": -1.1}, {"member": "cell 3, site 114, In 0 (4 O)", "note": "Its form is shallow in r²SCAN, and may ionise in a larger cell. Its form is of a sort that in HSE06 is almost never as stable as charge +1, except in Ga-rich films with no In. Its form relaxes to another structure in HSE06.", "r²SCAN": -0.43, "LAK": -0.44, "HSE06": -0.48}, {"member": "cell 3, site 125, In 22 (5 O)", "note": "Its form is shallow in r²SCAN, and may ionise in a larger cell. Its form is of a sort that in HSE06 is almost never as stable as charge +1, except in Ga-rich films with no In.", "r²SCAN": -0.11, "LAK": -0.11, "HSE06": -0.17}, {"member": "cell 3, site 125, In 32 (4 O)", "note": "Its form is shallow in r²SCAN, and may ionise in a larger cell. Its form is of a sort that in HSE06 is almost never as stable as charge +1, except in Ga-rich films with no In.", "r²SCAN": -0.62, "LAK": -0.64, "HSE06": -0.71}, {"member": "cell 3, site 164, In 10 (3 O)", "note": "Its form is shallow in r²SCAN, and may ionise in a larger cell. Its form leaves a lasting rearrangement of the film. Its form is of a sort that in HSE06 is almost never as stable as charge +1, except in Ga-rich films with no In.", "r²SCAN": -0.68, "LAK": -0.73}, {"member": "cell 4, site 101, In 32 (4 O)", "note": "Its form leaves a lasting rearrangement of the film. Its form lies over another that a wider search found at its site. Its form is of a sort that in HSE06 is almost never as stable as charge +1, except in Ga-rich films with no In. Its form relaxes to another structure in HSE06.", "r²SCAN": 0.08, "LAK": 0.07, "HSE06": 0.03}, {"member": "cell 4, site 110, In 37 (4 O)", "note": "Its form leaves a lasting rearrangement of the film. Its form is of a sort that in HSE06 is almost never as stable as charge +1, except in Ga-rich films with no In.", "r²SCAN": -0.23, "LAK": -0.25, "HSE06": -0.27}, {"member": "cell 4, site 110, In 8 (4 O)", "note": "Its form leaves a lasting rearrangement of the film. Its form is of a sort that in HSE06 is almost never as stable as charge +1, except in Ga-rich films with no In.", "r²SCAN": -0.11, "LAK": -0.15, "HSE06": -0.14}, {"member": "cell 4, site 115, In 19 (3 O)", "note": "Its form is shallow in r²SCAN, and may ionise in a larger cell. Its form leaves a lasting rearrangement of the film. Its form is of a sort that in HSE06 is almost never as stable as charge +1, except in Ga-rich films with no In.", "r²SCAN": -0.37, "LAK": -0.42, "HSE06": -0.44}, {"member": "cell 4, site 84, In 34 (4 O)", "note": "Its form is shallow in r²SCAN, and may ionise in a larger cell. Its form leaves a lasting rearrangement of the film. Its form is of a sort that in HSE06 is almost never as stable as charge +1, except in Ga-rich films with no In.", "r²SCAN": -0.35, "LAK": -0.37, "HSE06": -0.44}, {"member": "cell 5, site 160, In 6 (3 O)", "note": "Its form is shallow in r²SCAN, and may ionise in a larger cell. Its form leaves a lasting rearrangement of the film. Its form is of a sort that in HSE06 is almost never as stable as charge +1, except in Ga-rich films with no In.", "r²SCAN": -0.38, "LAK": -0.39, "HSE06": -0.41}, {"member": "cell 5, site 82, In 6 (4 O)", "note": "Its form is shallow in r²SCAN, and may ionise in a larger cell. Its form lies over another that a wider search found at its site. Its form is of a sort that in HSE06 is almost never as stable as charge +1, except in Ga-rich films with no In.", "r²SCAN": -0.33, "LAK": -0.38, "HSE06": -0.41}, {"member": "cell 5, site 83, In 30 (3 O)", "note": "Its form is shallow in r²SCAN, and may ionise in a larger cell. Its form leaves a lasting rearrangement of the film. Its form lies over another that a wider search found at its site. Its form is of a sort that in HSE06 is almost never as stable as charge +1, except in Ga-rich films with no In.", "r²SCAN": -0.72, "HSE06": -0.81}, {"member": "cell 6, site 122, In 3 (3 O)", "note": "Its form leaves a lasting rearrangement of the film. Its form is of a sort that in HSE06 is almost never as stable as charge +1, except in Ga-rich films with no In.", "r²SCAN": -0.06, "LAK": -0.04, "HSE06": -0.08}, {"member": "cell 6, site 130, In 39 (4 O)", "note": "Its form is shallow in r²SCAN, and may ionise in a larger cell. Its form leaves a lasting rearrangement of the film. Its form is of a sort that in HSE06 is almost never as stable as charge +1, except in Ga-rich films with no In.", "r²SCAN": -0.82, "LAK": -0.92, "HSE06": -0.92}, {"member": "cell 6, site 130, In 5 (5 O)", "note": "Its form is shallow in r²SCAN, and may ionise in a larger cell. Its form leaves a lasting rearrangement of the film. Its form is of a sort that in HSE06 is almost never as stable as charge +1, except in Ga-rich films with no In.", "r²SCAN": -0.67, "LAK": -0.72, "HSE06": -0.8}, {"member": "cell 6, site 143, In 39 (4 O)", "note": "Its form is shallow in r²SCAN, and may ionise in a larger cell. Its form leaves a lasting rearrangement of the film. Its form lies over another that a wider search found at its site. Its form is of a sort that in HSE06 is almost never as stable as charge +1, except in Ga-rich films with no In. Its form relaxes to another structure in HSE06.", "r²SCAN": -0.83, "LAK": -0.92, "HSE06": -0.93}, {"member": "cell 6, site 143, In 5 (5 O)", "note": "Its form is shallow in r²SCAN, and may ionise in a larger cell. Its form leaves a lasting rearrangement of the film. Its form lies over another that a wider search found at its site. Its form is of a sort that in HSE06 is almost never as stable as charge +1, except in Ga-rich films with no In. Its form relaxes to another structure in HSE06.", "r²SCAN": -0.53, "LAK": -0.57, "HSE06": -0.66}, {"member": "cell 6, site 143, from a search of the whole cell, In 17 (3 O)", "note": "Its form is shallow in r²SCAN, and may ionise in a larger cell. Its form is of a sort that in HSE06 is almost never as stable as charge +1, except in Ga-rich films with no In.", "r²SCAN": -0.49, "LAK": -0.53, "HSE06": -0.55}, {"member": "cell 6, site 78, In 18 (4 O)", "note": "Its form is shallow in r²SCAN, and may ionise in a larger cell. Its form is of a sort that in HSE06 is almost never as stable as charge +1, except in Ga-rich films with no In.", "r²SCAN": -0.92, "LAK": -0.98, "HSE06": -1.14}]}, {"quantity": "the O 1s shift of a hydroxyl's O at charge −1 (with two electrons trapped on metals), with the hole, in eV", "methods_and_checks": ["Plane-wave PAW DFT in VASP 6.6.1, with the potentials In_d, Ga_d_GW, Zn, O and H, at 450 eV, in a periodic amorphous cell of about 72 metal atoms, made self-consistent at the one k-point (¼, ¼, ¼). Each run begins with a rough one in PBEsol, which in a charged cell gives a BRMIX warning, as it starts from neutral atoms. Every run is a single point at a structure that r²SCAN relaxed in our DFT code, in a cell that a learned potential had quenched. A defect's structure is a minimum from a search about one site. It needn't be the lowest there, nor its charge the stable one. The cell has one defect for about 100 O, and a uniform background cancels any charge. Its O are matched to the perfect film's by the least movement, which also names any vacant site, and a distance from the defect is from the nearest of that site and its H. r²SCAN and LAK are meta-GGAs, and HSE06 is a screened hybrid. A shift is a core electron's binding energy, as XPS sees it, less its element's mean in the perfect cell. An initial-state shift has no hole, and is that of the depth of r²SCAN's 1s level, for the metals too. A shift with the hole comes from the cost in total energy of taking an electron from one atom's O 1s, In 3d, Ga 2p or Zn 2p shell and out of the cell, while the valence electrons relax, without spin, and the atoms and the other core electrons are held. That cost less the 1s level's depth is set against its mean over eight O, or two atoms of that metal, drawn at random from the perfect cell, and the difference is added to the initial-state shift. A defect's cell is aligned with the perfect one on the levels of the half of the atoms that lie furthest from the defect. The atoms described are any hydroxyl's O, the nearest metal to any H on metal and, where electrons are trapped, the nearby metal or pair of metals whose spheres gain most s electrons in r²SCAN. Beside an H, those must also match the metals that hold the electrons in our DFT code. If that leaves no O or no metal, the most changed one is added, which is that within 4 Å whose 1s level the defect moves most, up or down. In, Ga and Zn count as bonded to O within 2.65, 2.35 and 2.5 Å, and to H within 2.45, 2.2 and 2.25, and H to O within 1.3. An initial-state shift can have the wrong sign beside a defect: in our first 450 or so defects, r²SCAN's hole added 0.4 to 1.0 eV at a hydroxyl, and took 0.3 to 1.0 eV from a metal with trapped electrons, 0.2 ± 0.1 from a hydride's metal and 0.1 ± 0.2 from an O beside a vacancy. Beside a charged defect that was alone, with no free carriers, the shifts would be roughly 0.2 eV higher for each positive charge and lower for each negative one, which can be 100% of them, and that isn't added. The few drawn atoms leave the zero of the shifts with a hole unsure by about 0.04 eV, or 8% of a shift of 0.5 eV. In five defects' cells, a cutoff of 600 eV or four k-points moved r²SCAN's shifts by at most 0.01 eV, or 2% of their mean size. Between gases, such shifts were within about 5% of those of PySCF with all electrons, though each metal had only two or three gases. No larger cell was tried, and no second code has repeated a film. Against hydroxyls' measured O 1s shifts in eight crystalline hydroxides and oxyhydroxides, r²SCAN's were 14% (0.16 eV) off on average, mostly too small, which passes our bar of 25%. LAK's and HSE06's were 12% off. In amorphous InGaZnO₄, ZnGa₂O₄ and ZnAl₂O₄, seven separations of O 1s from a metal's line, less the same in that metal's own oxide, were 92% (0.23 eV) off in r²SCAN, which misses that bar, though the sources themselves scatter by 0.1 to 0.3 eV. The shifts of metal–metal bonds in GaSe and InSe had the right sign and were 33% too small, but are too few for a test. No shift at a vacancy or a hydride was checked."], "members": [{"member": "cell 1, site 108, O 104 (Zn3)", "note": "Its form is shallow in r²SCAN, and may ionise in a larger cell. Its form lies over another that a wider search found at its site. Its form is of a sort that in HSE06 is almost never as stable as charge +1, except in Ga-rich films with no In.", "r²SCAN": 0.94, "LAK": 1.01, "HSE06": 0.89}, {"member": "cell 1, site 110, O 112 (In2)", "note": "Its form is shallow in r²SCAN, and may ionise in a larger cell. Its form leaves a lasting rearrangement of the film. Its form lies over another that a wider search found at its site. Its form is of a sort that in HSE06 is almost never as stable as charge +1, except in Ga-rich films with no In.", "r²SCAN": 0.91, "LAK": 1.05, "HSE06": 0.87}, {"member": "cell 1, site 118, O 74 (In2Zn)", "note": "Its form is shallow in r²SCAN, and may ionise in a larger cell. Its form is of a sort that in HSE06 is almost never as stable as charge +1, except in Ga-rich films with no In.", "r²SCAN": 1.91, "LAK": 2.04, "HSE06": 1.94}, {"member": "cell 1, site 163, O 163 (In2Zn)", "note": "Its form is shallow in r²SCAN, and may ionise in a larger cell. Its form leaves a lasting rearrangement of the film. Its form is of a sort that in HSE06 is almost never as stable as charge +1, except in Ga-rich films with no In.", "r²SCAN": 1.18, "LAK": 1.28, "HSE06": 1.14}, {"member": "cell 2, site 113, O 160 (InGaZn)", "note": "Its form is shallow in r²SCAN, and may ionise in a larger cell. Its form leaves a lasting rearrangement of the film. Its form is of a sort that in HSE06 is almost never as stable as charge +1, except in Ga-rich films with no In.", "r²SCAN": 1.82, "LAK": 1.92, "HSE06": 1.84}, {"member": "cell 2, site 135, O 79 (InGaZn)", "note": "Its form is of a sort that in HSE06 is almost never as stable as charge +1, except in Ga-rich films with no In.", "r²SCAN": 1.22, "LAK": 1.31, "HSE06": 1.21}, {"member": "cell 2, site 151, O 145 (Zn3)", "note": "Its form leaves a lasting rearrangement of the film. Its form is of a sort that in HSE06 is almost never as stable as charge +1, except in Ga-rich films with no In.", "r²SCAN": 0.93, "LAK": 0.99, "HSE06": 0.9}, {"member": "cell 2, site 94, O 119 (In2Zn)", "note": "Its form is shallow in r²SCAN, and may ionise in a larger cell. Its form leaves a lasting rearrangement of the film. Its form is of a sort that in HSE06 is almost never as stable as charge +1, except in Ga-rich films with no In.", "r²SCAN": 0.66, "HSE06": 0.59}, {"member": "cell 3, site 105, O 152 (In2Zn)", "note": "Its form is shallow in r²SCAN, and may ionise in a larger cell. Its form leaves a lasting rearrangement of the film. Its form lies over another that a wider search found at its site. Its form is of a sort that in HSE06 is almost never as stable as charge +1, except in Ga-rich films with no In.", "r²SCAN": 0.9, "LAK": 0.98, "HSE06": 0.87}, {"member": "cell 3, site 105, from a search of the whole cell, O 135 (InZn2)", "note": "Its form is shallow in r²SCAN, and may ionise in a larger cell. Its form leaves a lasting rearrangement of the film. Its form is of a sort that in HSE06 is almost never as stable as charge +1, except in Ga-rich films with no In.", "r²SCAN": 1.16, "LAK": 1.32, "HSE06": 1.14}, {"member": "cell 3, site 114, O 138 (In3)", "note": "Its form is shallow in r²SCAN, and may ionise in a larger cell. Its form is of a sort that in HSE06 is almost never as stable as charge +1, except in Ga-rich films with no In. Its form relaxes to another structure in HSE06.", "r²SCAN": 1.06, "LAK": 1.2, "HSE06": 1.05}, {"member": "cell 3, site 125, O 167 (In2Zn)", "note": "Its form is shallow in r²SCAN, and may ionise in a larger cell. Its form is of a sort that in HSE06 is almost never as stable as charge +1, except in Ga-rich films with no In.", "r²SCAN": 0.29, "LAK": 0.35}, {"member": "cell 3, site 164, O 90 (InGa)", "note": "Its form is shallow in r²SCAN, and may ionise in a larger cell. Its form leaves a lasting rearrangement of the film. Its form is of a sort that in HSE06 is almost never as stable as charge +1, except in Ga-rich films with no In.", "r²SCAN": 1.61, "LAK": 1.75, "HSE06": 1.61}, {"member": "cell 4, site 101, O 124 (In3)", "note": "Its form leaves a lasting rearrangement of the film. Its form lies over another that a wider search found at its site. Its form is of a sort that in HSE06 is almost never as stable as charge +1, except in Ga-rich films with no In. Its form relaxes to another structure in HSE06.", "r²SCAN": 1.58, "LAK": 1.73, "HSE06": 1.6}, {"member": "cell 4, site 110, O 110 (In3)", "note": "Its form leaves a lasting rearrangement of the film. Its form is of a sort that in HSE06 is almost never as stable as charge +1, except in Ga-rich films with no In.", "r²SCAN": 0.44, "LAK": 0.58, "HSE06": 0.42}, {"member": "cell 4, site 115, O 153 (In2Zn)", "note": "Its form is shallow in r²SCAN, and may ionise in a larger cell. Its form leaves a lasting rearrangement of the film. Its form is of a sort that in HSE06 is almost never as stable as charge +1, except in Ga-rich films with no In.", "r²SCAN": 1.14, "LAK": 1.24, "HSE06": 1.14}, {"member": "cell 4, site 84, O 150 (InZn)", "note": "Its form is shallow in r²SCAN, and may ionise in a larger cell. Its form leaves a lasting rearrangement of the film. Its form is of a sort that in HSE06 is almost never as stable as charge +1, except in Ga-rich films with no In.", "r²SCAN": 2.03, "LAK": 2.14, "HSE06": 2.07}, {"member": "cell 5, site 160, O 112 (InZn2)", "note": "Its form is shallow in r²SCAN, and may ionise in a larger cell. Its form leaves a lasting rearrangement of the film. Its form is of a sort that in HSE06 is almost never as stable as charge +1, except in Ga-rich films with no In.", "r²SCAN": 1.08, "LAK": 1.17, "HSE06": 1.07}, {"member": "cell 5, site 82, O 147 (In2)", "note": "Its form is shallow in r²SCAN, and may ionise in a larger cell. Its form lies over another that a wider search found at its site. Its form is of a sort that in HSE06 is almost never as stable as charge +1, except in Ga-rich films with no In.", "r²SCAN": 1.7, "LAK": 1.84, "HSE06": 1.68}, {"member": "cell 5, site 83, O 127 (GaZn2)", "note": "Its form is shallow in r²SCAN, and may ionise in a larger cell. Its form leaves a lasting rearrangement of the film. Its form lies over another that a wider search found at its site. Its form is of a sort that in HSE06 is almost never as stable as charge +1, except in Ga-rich films with no In.", "r²SCAN": 0.72, "LAK": 0.75, "HSE06": 0.69}, {"member": "cell 5, site 89, O 97 (In2Zn)", "note": "Its form leaves a lasting rearrangement of the film. Its form is of a sort that in HSE06 is almost never as stable as charge +1, except in Ga-rich films with no In.", "r²SCAN": 1.23, "LAK": 1.39, "HSE06": 1.24}, {"member": "cell 6, site 122, O 152 (In3)", "note": "Its form leaves a lasting rearrangement of the film. Its form is of a sort that in HSE06 is almost never as stable as charge +1, except in Ga-rich films with no In.", "r²SCAN": 1.08, "LAK": 1.21, "HSE06": 1.08}, {"member": "cell 6, site 130, O 109 (In2Zn)", "note": "Its form is shallow in r²SCAN, and may ionise in a larger cell. Its form leaves a lasting rearrangement of the film. Its form is of a sort that in HSE06 is almost never as stable as charge +1, except in Ga-rich films with no In.", "r²SCAN": 1.23, "LAK": 1.35, "HSE06": 1.21}, {"member": "cell 6, site 143, O 120 (In2Zn)", "note": "Its form is shallow in r²SCAN, and may ionise in a larger cell. Its form leaves a lasting rearrangement of the film. Its form lies over another that a wider search found at its site. Its form is of a sort that in HSE06 is almost never as stable as charge +1, except in Ga-rich films with no In. Its form relaxes to another structure in HSE06.", "r²SCAN": 1.26, "LAK": 1.38, "HSE06": 1.22}, {"member": "cell 6, site 143, from a search of the whole cell, O 142 (In2Zn)", "note": "Its form is shallow in r²SCAN, and may ionise in a larger cell. Its form is of a sort that in HSE06 is almost never as stable as charge +1, except in Ga-rich films with no In.", "r²SCAN": 0.98, "LAK": 1.1, "HSE06": 0.97}, {"member": "cell 6, site 78, O 108 (InZn)", "note": "Its form is shallow in r²SCAN, and may ionise in a larger cell. Its form is of a sort that in HSE06 is almost never as stable as charge +1, except in Ga-rich films with no In.", "r²SCAN": 0.56, "LAK": 0.64, "HSE06": 0.41}]}, {"quantity": "the O 1s shift of a hydroxyl's O at charge +1, with the hole, in eV", "methods_and_checks": ["Plane-wave PAW DFT in VASP 6.6.1, with the potentials In_d, Ga_d_GW, Zn, O and H, at 450 eV, in a periodic amorphous cell of about 72 metal atoms, made self-consistent at the one k-point (¼, ¼, ¼). Each run begins with a rough one in PBEsol, which in a charged cell gives a BRMIX warning, as it starts from neutral atoms. Every run is a single point at a structure that r²SCAN relaxed in our DFT code, in a cell that a learned potential had quenched. A defect's structure is a minimum from a search about one site. It needn't be the lowest there, nor its charge the stable one. The cell has one defect for about 100 O, and a uniform background cancels any charge. Its O are matched to the perfect film's by the least movement, which also names any vacant site, and a distance from the defect is from the nearest of that site and its H. r²SCAN and LAK are meta-GGAs, and HSE06 is a screened hybrid. A shift is a core electron's binding energy, as XPS sees it, less its element's mean in the perfect cell. An initial-state shift has no hole, and is that of the depth of r²SCAN's 1s level, for the metals too. A shift with the hole comes from the cost in total energy of taking an electron from one atom's O 1s, In 3d, Ga 2p or Zn 2p shell and out of the cell, while the valence electrons relax, without spin, and the atoms and the other core electrons are held. That cost less the 1s level's depth is set against its mean over eight O, or two atoms of that metal, drawn at random from the perfect cell, and the difference is added to the initial-state shift. A defect's cell is aligned with the perfect one on the levels of the half of the atoms that lie furthest from the defect. The atoms described are any hydroxyl's O, the nearest metal to any H on metal and, where electrons are trapped, the nearby metal or pair of metals whose spheres gain most s electrons in r²SCAN. Beside an H, those must also match the metals that hold the electrons in our DFT code. If that leaves no O or no metal, the most changed one is added, which is that within 4 Å whose 1s level the defect moves most, up or down. In, Ga and Zn count as bonded to O within 2.65, 2.35 and 2.5 Å, and to H within 2.45, 2.2 and 2.25, and H to O within 1.3. An initial-state shift can have the wrong sign beside a defect: in our first 450 or so defects, r²SCAN's hole added 0.4 to 1.0 eV at a hydroxyl, and took 0.3 to 1.0 eV from a metal with trapped electrons, 0.2 ± 0.1 from a hydride's metal and 0.1 ± 0.2 from an O beside a vacancy. Beside a charged defect that was alone, with no free carriers, the shifts would be roughly 0.2 eV higher for each positive charge and lower for each negative one, which can be 100% of them, and that isn't added. The few drawn atoms leave the zero of the shifts with a hole unsure by about 0.04 eV, or 8% of a shift of 0.5 eV. In five defects' cells, a cutoff of 600 eV or four k-points moved r²SCAN's shifts by at most 0.01 eV, or 2% of their mean size. Between gases, such shifts were within about 5% of those of PySCF with all electrons, though each metal had only two or three gases. No larger cell was tried, and no second code has repeated a film. Against hydroxyls' measured O 1s shifts in eight crystalline hydroxides and oxyhydroxides, r²SCAN's were 14% (0.16 eV) off on average, mostly too small, which passes our bar of 25%. LAK's and HSE06's were 12% off. In amorphous InGaZnO₄, ZnGa₂O₄ and ZnAl₂O₄, seven separations of O 1s from a metal's line, less the same in that metal's own oxide, were 92% (0.23 eV) off in r²SCAN, which misses that bar, though the sources themselves scatter by 0.1 to 0.3 eV. The shifts of metal–metal bonds in GaSe and InSe had the right sign and were 33% too small, but are too few for a test. No shift at a vacancy or a hydride was checked."], "members": [{"member": "cell 1, site 108, O 134 (In3)", "r²SCAN": 1.73, "LAK": 1.9, "HSE06": 1.79}, {"member": "cell 1, site 110, O 95 (In2Zn)", "r²SCAN": 1.5, "LAK": 1.65, "HSE06": 1.52}, {"member": "cell 1, site 118, O 137 (In2Zn)", "r²SCAN": 1.69, "LAK": 1.85, "HSE06": 1.71}, {"member": "cell 1, site 163, O 152 (InZn2)", "r²SCAN": 1.39, "LAK": 1.52, "HSE06": 1.39}, {"member": "cell 2, site 113, O 108 (In3)", "note": "Its form lies over another that a wider search found at its site.", "r²SCAN": 1.55, "LAK": 1.71, "HSE06": 1.6}, {"member": "cell 2, site 113, from a later search, O 89 (InGaZn)", "note": "Its form leaves a lasting rearrangement of the film.", "r²SCAN": 1.74, "LAK": 1.87, "HSE06": 1.78}, {"member": "cell 2, site 135, O 79 (InGaZn)", "r²SCAN": 1.44, "LAK": 1.58, "HSE06": 1.45}, {"member": "cell 2, site 151, O 122 (GaZn)", "note": "Its form leaves a lasting rearrangement of the film.", "r²SCAN": 1.95, "LAK": 2.1, "HSE06": 1.98}, {"member": "cell 2, site 94, O 94 (In2)", "LAK": 0.9}, {"member": "cell 3, site 105, O 135 (In2Zn)", "note": "Its form leaves a lasting rearrangement of the film.", "r²SCAN": 1.17, "LAK": 1.34, "HSE06": 1.17}, {"member": "cell 3, site 114, O 114 (In2Zn)", "r²SCAN": 1.68, "LAK": 1.85, "HSE06": 1.72}, {"member": "cell 3, site 125, O 91 (In2Ga)", "r²SCAN": 1.65, "LAK": 1.81, "HSE06": 1.68}, {"member": "cell 3, site 164, O 131 (In3)", "r²SCAN": 0.88, "LAK": 1.03, "HSE06": 0.89}, {"member": "cell 4, site 101, O 85 (In2Zn)", "note": "Its form relaxes to another structure in HSE06.", "r²SCAN": 1.45, "LAK": 1.58, "HSE06": 1.48}, {"member": "cell 4, site 110, O 88 (In3)", "note": "Its form leaves a lasting rearrangement of the film.", "r²SCAN": 0.69, "LAK": 0.81, "HSE06": 0.68}, {"member": "cell 4, site 115, O 115 (In2Zn)", "r²SCAN": 0.95, "LAK": 1.06, "HSE06": 0.94}, {"member": "cell 4, site 84, O 133 (In3)", "r²SCAN": 2.03, "LAK": 2.19, "HSE06": 2.08}, {"member": "cell 5, site 160, O 126 (InGa)", "note": "Its form leaves a lasting rearrangement of the film.", "r²SCAN": 1.72, "LAK": 1.85, "HSE06": 1.76}, {"member": "cell 5, site 82, O 119 (In3)", "r²SCAN": 1.4, "LAK": 1.55, "HSE06": 1.42}, {"member": "cell 5, site 83, O 122 (In2Zn)", "note": "Its form lies over another that a wider search found at its site.", "r²SCAN": 0.99, "LAK": 1.11, "HSE06": 1.0}, {"member": "cell 5, site 89, O 93 (In3Zn)", "r²SCAN": 1.56, "LAK": 1.71, "HSE06": 1.57}, {"member": "cell 6, site 122, O 127 (In2Zn)", "note": "Its form leaves a lasting rearrangement of the film. Its form relaxes to another structure in HSE06.", "r²SCAN": 1.64, "LAK": 1.79, "HSE06": 1.68}, {"member": "cell 6, site 130, O 130 (InZn)", "r²SCAN": 1.12, "LAK": 1.25, "HSE06": 1.12}, {"member": "cell 6, site 143, O 125 (In3)", "r²SCAN": 0.98, "LAK": 1.11, "HSE06": 1.0}, {"member": "cell 6, site 78, O 166 (Zn3)", "r²SCAN": 1.65, "LAK": 1.76, "HSE06": 1.66}]}, {"quantity": "the O 1s shift of the most changed O within 4 Å at charge −1, with the hole, in eV", "methods_and_checks": ["Plane-wave PAW DFT in VASP 6.6.1, with the potentials In_d, Ga_d_GW, Zn, O and H, at 450 eV, in a periodic amorphous cell of about 72 metal atoms, made self-consistent at the one k-point (¼, ¼, ¼). Each run begins with a rough one in PBEsol, which in a charged cell gives a BRMIX warning, as it starts from neutral atoms. Every run is a single point at a structure that r²SCAN relaxed in our DFT code, in a cell that a learned potential had quenched. A defect's structure is a minimum from a search about one site. It needn't be the lowest there, nor its charge the stable one. The cell has one defect for about 100 O, and a uniform background cancels any charge. Its O are matched to the perfect film's by the least movement, which also names any vacant site, and a distance from the defect is from the nearest of that site and its H. r²SCAN and LAK are meta-GGAs, and HSE06 is a screened hybrid. A shift is a core electron's binding energy, as XPS sees it, less its element's mean in the perfect cell. An initial-state shift has no hole, and is that of the depth of r²SCAN's 1s level, for the metals too. A shift with the hole comes from the cost in total energy of taking an electron from one atom's O 1s, In 3d, Ga 2p or Zn 2p shell and out of the cell, while the valence electrons relax, without spin, and the atoms and the other core electrons are held. That cost less the 1s level's depth is set against its mean over eight O, or two atoms of that metal, drawn at random from the perfect cell, and the difference is added to the initial-state shift. A defect's cell is aligned with the perfect one on the levels of the half of the atoms that lie furthest from the defect. The atoms described are any hydroxyl's O, the nearest metal to any H on metal and, where electrons are trapped, the nearby metal or pair of metals whose spheres gain most s electrons in r²SCAN. Beside an H, those must also match the metals that hold the electrons in our DFT code. If that leaves no O or no metal, the most changed one is added, which is that within 4 Å whose 1s level the defect moves most, up or down. In, Ga and Zn count as bonded to O within 2.65, 2.35 and 2.5 Å, and to H within 2.45, 2.2 and 2.25, and H to O within 1.3. An initial-state shift can have the wrong sign beside a defect: in our first 450 or so defects, r²SCAN's hole added 0.4 to 1.0 eV at a hydroxyl, and took 0.3 to 1.0 eV from a metal with trapped electrons, 0.2 ± 0.1 from a hydride's metal and 0.1 ± 0.2 from an O beside a vacancy. Beside a charged defect that was alone, with no free carriers, the shifts would be roughly 0.2 eV higher for each positive charge and lower for each negative one, which can be 100% of them, and that isn't added. The few drawn atoms leave the zero of the shifts with a hole unsure by about 0.04 eV, or 8% of a shift of 0.5 eV. In five defects' cells, a cutoff of 600 eV or four k-points moved r²SCAN's shifts by at most 0.01 eV, or 2% of their mean size. Between gases, such shifts were within about 5% of those of PySCF with all electrons, though each metal had only two or three gases. No larger cell was tried, and no second code has repeated a film. Against hydroxyls' measured O 1s shifts in eight crystalline hydroxides and oxyhydroxides, r²SCAN's were 14% (0.16 eV) off on average, mostly too small, which passes our bar of 25%. LAK's and HSE06's were 12% off. In amorphous InGaZnO₄, ZnGa₂O₄ and ZnAl₂O₄, seven separations of O 1s from a metal's line, less the same in that metal's own oxide, were 92% (0.23 eV) off in r²SCAN, which misses that bar, though the sources themselves scatter by 0.1 to 0.3 eV. The shifts of metal–metal bonds in GaSe and InSe had the right sign and were 33% too small, but are too few for a test. No shift at a vacancy or a hydride was checked."], "members": [{"member": "cell 1, site 108, O 77 (In3Zn)", "note": "Its form is of a sort that usually isn't the lowest at this charge.", "r²SCAN": -0.64, "LAK": -0.7, "HSE06": -0.66}, {"member": "cell 1, site 110, O 148 (In4)", "note": "Its form is of a sort that usually isn't the lowest at this charge.", "r²SCAN": -0.71, "LAK": -0.75, "HSE06": -0.73}, {"member": "cell 1, site 118, O 161 (In4)", "note": "Its form leaves a lasting rearrangement of the film. Its form is of a sort that usually isn't the lowest at this charge.", "LAK": -0.22, "HSE06": -0.19}, {"member": "cell 1, site 163, O 143 (In2Zn2)", "note": "Its form is of a sort that usually isn't the lowest at this charge.", "r²SCAN": -0.09, "LAK": -0.11, "HSE06": -0.12}, {"member": "cell 2, site 113, O 72 (In2Zn)", "note": "Its form is of a sort that usually isn't the lowest at this charge.", "r²SCAN": -0.7, "LAK": -0.69, "HSE06": -0.73}, {"member": "cell 2, site 135, O 157 (In2Ga)", "note": "Its form leaves a lasting rearrangement of the film. Its form is of a sort that usually isn't the lowest at this charge.", "r²SCAN": -0.79, "LAK": -0.84, "HSE06": -0.8}, {"member": "cell 2, site 151, O 145 (In2Zn2)", "note": "Its form is of a sort that usually isn't the lowest at this charge.", "r²SCAN": -0.76, "HSE06": -0.79}, {"member": "cell 2, site 94, O 152 (InGaZn2)", "note": "Its form leaves a lasting rearrangement of the film. Its form is of a sort that usually isn't the lowest at this charge.", "r²SCAN": 0.43, "LAK": 0.41, "HSE06": 0.43}, {"member": "cell 3, site 105, O 79 (In2Zn2)", "note": "Its form is of a sort that usually isn't the lowest at this charge.", "r²SCAN": -0.64, "LAK": -0.68, "HSE06": -0.7}, {"member": "cell 3, site 114, O 89 (In2Zn)", "note": "Its form is of a sort that usually isn't the lowest at this charge.", "r²SCAN": -0.94, "LAK": -0.94, "HSE06": -0.98}, {"member": "cell 3, site 125, O 159 (In3Zn)", "note": "Its form is of a sort that usually isn't the lowest at this charge.", "r²SCAN": -0.62, "LAK": -0.62, "HSE06": -0.64}, {"member": "cell 3, site 164, O 90 (In2Ga)", "note": "Its form is of a sort that usually isn't the lowest at this charge.", "r²SCAN": -0.39, "LAK": -0.38, "HSE06": -0.4}, {"member": "cell 4, site 101, O 152 (InGaZn2)", "note": "Its form is of a sort that usually isn't the lowest at this charge.", "r²SCAN": -0.11, "LAK": -0.14, "HSE06": -0.14}, {"member": "cell 4, site 110, O 164 (In4)", "note": "Its form is of a sort that usually isn't the lowest at this charge.", "r²SCAN": -0.01, "LAK": -0.03, "HSE06": 0.01}, {"member": "cell 4, site 115, O 78 (InGaZn)", "note": "Its form leaves a lasting rearrangement of the film. Its form is of a sort that usually isn't the lowest at this charge.", "r²SCAN": -0.64, "LAK": -0.67, "HSE06": -0.68}, {"member": "cell 4, site 84, O 78 (InGaZn)", "note": "Its form is of a sort that usually isn't the lowest at this charge.", "r²SCAN": -0.41, "LAK": -0.42, "HSE06": -0.43}, {"member": "cell 5, site 160, O 160 (In3Ga)", "note": "Its form is of a sort that usually isn't the lowest at this charge.", "r²SCAN": 0.24, "LAK": 0.28, "HSE06": 0.27}, {"member": "cell 5, site 82, O 112 (In2Zn2)", "note": "Its form is of a sort that usually isn't the lowest at this charge.", "r²SCAN": -0.65, "LAK": -0.69, "HSE06": -0.7}, {"member": "cell 5, site 83, O 74 (In2Zn2)", "note": "Its form is of a sort that usually isn't the lowest at this charge.", "r²SCAN": -0.37, "LAK": -0.41, "HSE06": -0.39}, {"member": "cell 5, site 89, O 109 (In3Ga)", "note": "Its form is of a sort that usually isn't the lowest at this charge.", "r²SCAN": 0.13, "LAK": 0.13, "HSE06": 0.14}, {"member": "cell 6, site 122, O 122 (In2Zn)", "note": "Its form is of a sort that usually isn't the lowest at this charge.", "r²SCAN": -0.33, "LAK": -0.34, "HSE06": -0.36}, {"member": "cell 6, site 130, O 130 (In3Zn)", "note": "Its form leaves a lasting rearrangement of the film. Its form is of a sort that usually isn't the lowest at this charge."}, {"member": "cell 6, site 143, O 96 (GaZn2)", "note": "Its form leaves a lasting rearrangement of the film. Its form is of a sort that usually isn't the lowest at this charge.", "r²SCAN": 0.13, "LAK": 0.15, "HSE06": 0.08}, {"member": "cell 6, site 78, O 90 (InGaZn2)", "note": "Its form is of a sort that usually isn't the lowest at this charge.", "r²SCAN": -0.28, "LAK": -0.32, "HSE06": -0.32}]}, {"quantity": "the Zn 2p shift of the nearest metal to an H on metal at charge −1, with the hole, in eV", "methods_and_checks": ["Plane-wave PAW DFT in VASP 6.6.1, with the potentials In_d, Ga_d_GW, Zn, O and H, at 450 eV, in a periodic amorphous cell of about 72 metal atoms, made self-consistent at the one k-point (¼, ¼, ¼). Each run begins with a rough one in PBEsol, which in a charged cell gives a BRMIX warning, as it starts from neutral atoms. Every run is a single point at a structure that r²SCAN relaxed in our DFT code, in a cell that a learned potential had quenched. A defect's structure is a minimum from a search about one site. It needn't be the lowest there, nor its charge the stable one. The cell has one defect for about 100 O, and a uniform background cancels any charge. Its O are matched to the perfect film's by the least movement, which also names any vacant site, and a distance from the defect is from the nearest of that site and its H. r²SCAN and LAK are meta-GGAs, and HSE06 is a screened hybrid. A shift is a core electron's binding energy, as XPS sees it, less its element's mean in the perfect cell. An initial-state shift has no hole, and is that of the depth of r²SCAN's 1s level, for the metals too. A shift with the hole comes from the cost in total energy of taking an electron from one atom's O 1s, In 3d, Ga 2p or Zn 2p shell and out of the cell, while the valence electrons relax, without spin, and the atoms and the other core electrons are held. That cost less the 1s level's depth is set against its mean over eight O, or two atoms of that metal, drawn at random from the perfect cell, and the difference is added to the initial-state shift. A defect's cell is aligned with the perfect one on the levels of the half of the atoms that lie furthest from the defect. The atoms described are any hydroxyl's O, the nearest metal to any H on metal and, where electrons are trapped, the nearby metal or pair of metals whose spheres gain most s electrons in r²SCAN. Beside an H, those must also match the metals that hold the electrons in our DFT code. If that leaves no O or no metal, the most changed one is added, which is that within 4 Å whose 1s level the defect moves most, up or down. In, Ga and Zn count as bonded to O within 2.65, 2.35 and 2.5 Å, and to H within 2.45, 2.2 and 2.25, and H to O within 1.3. An initial-state shift can have the wrong sign beside a defect: in our first 450 or so defects, r²SCAN's hole added 0.4 to 1.0 eV at a hydroxyl, and took 0.3 to 1.0 eV from a metal with trapped electrons, 0.2 ± 0.1 from a hydride's metal and 0.1 ± 0.2 from an O beside a vacancy. Beside a charged defect that was alone, with no free carriers, the shifts would be roughly 0.2 eV higher for each positive charge and lower for each negative one, which can be 100% of them, and that isn't added. The few drawn atoms leave the zero of the shifts with a hole unsure by about 0.04 eV, or 8% of a shift of 0.5 eV. In five defects' cells, a cutoff of 600 eV or four k-points moved r²SCAN's shifts by at most 0.01 eV, or 2% of their mean size. Between gases, such shifts were within about 5% of those of PySCF with all electrons, though each metal had only two or three gases. No larger cell was tried, and no second code has repeated a film. Against hydroxyls' measured O 1s shifts in eight crystalline hydroxides and oxyhydroxides, r²SCAN's were 14% (0.16 eV) off on average, mostly too small, which passes our bar of 25%. LAK's and HSE06's were 12% off. In amorphous InGaZnO₄, ZnGa₂O₄ and ZnAl₂O₄, seven separations of O 1s from a metal's line, less the same in that metal's own oxide, were 92% (0.23 eV) off in r²SCAN, which misses that bar, though the sources themselves scatter by 0.1 to 0.3 eV. The shifts of metal–metal bonds in GaSe and InSe had the right sign and were 33% too small, but are too few for a test. No shift at a vacancy or a hydride was checked."], "members": [{"member": "cell 1, site 108, Zn 62 (4 O and 1 H)", "note": "Its form is of a sort that usually isn't the lowest at this charge.", "r²SCAN": -0.3, "LAK": -0.29, "HSE06": -0.34}, {"member": "cell 2, site 113, Zn 70 (3 O and 1 H)", "note": "Its form is of a sort that usually isn't the lowest at this charge.", "r²SCAN": -0.04, "LAK": -0.06, "HSE06": -0.07}, {"member": "cell 2, site 151, Zn 51 (4 O and 1 H)", "note": "Its form is of a sort that usually isn't the lowest at this charge.", "r²SCAN": 0.14, "LAK": 0.12, "HSE06": 0.11}, {"member": "cell 2, site 94, Zn 71 (3 O and 1 H)", "note": "Its form leaves a lasting rearrangement of the film. Its form is of a sort that usually isn't the lowest at this charge.", "r²SCAN": -0.1, "LAK": -0.16, "HSE06": -0.1}, {"member": "cell 3, site 114, Zn 51 (4 O and 1 H)", "note": "Its form is of a sort that usually isn't the lowest at this charge.", "r²SCAN": -0.29, "LAK": -0.33, "HSE06": -0.31}, {"member": "cell 4, site 115, Zn 67 (4 O and 1 H)", "note": "Its form leaves a lasting rearrangement of the film. Its form is of a sort that usually isn't the lowest at this charge.", "r²SCAN": -0.16, "LAK": -0.18, "HSE06": -0.24}, {"member": "cell 4, site 84, Zn 64 (3 O and 1 H)", "note": "Its form is of a sort that usually isn't the lowest at this charge.", "r²SCAN": -0.11, "LAK": -0.15, "HSE06": -0.16}, {"member": "cell 5, site 160, Zn 49 (3 O and 1 H)", "note": "Its form is of a sort that usually isn't the lowest at this charge.", "r²SCAN": 0.17, "LAK": 0.13, "HSE06": 0.17}, {"member": "cell 5, site 82, Zn 63 (4 O and 1 H)", "note": "Its form is of a sort that usually isn't the lowest at this charge.", "r²SCAN": -0.04, "LAK": -0.05, "HSE06": -0.07}, {"member": "cell 6, site 130, Zn 58 (4 O and 1 H)", "note": "Its form leaves a lasting rearrangement of the film. Its form is of a sort that usually isn't the lowest at this charge.", "r²SCAN": 0.18, "LAK": 0.16, "HSE06": 0.17}, {"member": "cell 6, site 78, Zn 71 (4 O and 1 H)", "note": "Its form is of a sort that usually isn't the lowest at this charge.", "r²SCAN": 0.1, "LAK": 0.07, "HSE06": 0.09}], "agreement": {"margin": 0.05, "all methods": {"on_each_member's_sign": {"agree": 9, "disagree": 0, "too_close_to_tell": 2}, "on_each_pair's_order": {"agree": 44, "disagree": 0, "too_close_to_tell": 11}}, "LAK against r²SCAN": {"on_each_member's_sign": {"agree": 9, "disagree": 0, "too_close_to_tell": 2}, "on_each_pair's_order": {"agree": 46, "disagree": 0, "too_close_to_tell": 9}, "mean_difference": -0.0264, "mean_absolute_difference_as_percent_of_the_mean_size": 19.0, "mean_absolute_difference_in_changes_between_members_as_percent_of_their_mean_size": 10.3}, "HSE06 against r²SCAN": {"on_each_member's_sign": {"agree": 9, "disagree": 0, "too_close_to_tell": 2}, "on_each_pair's_order": {"agree": 45, "disagree": 0, "too_close_to_tell": 10}, "mean_difference": -0.0273, "mean_absolute_difference_as_percent_of_the_mean_size": 18.4, "mean_absolute_difference_in_changes_between_members_as_percent_of_their_mean_size": 13.2}}}, {"quantity": "the In 3d shift of the nearest metal to an H on metal at charge −1, with the hole, in eV", "methods_and_checks": ["Plane-wave PAW DFT in VASP 6.6.1, with the potentials In_d, Ga_d_GW, Zn, O and H, at 450 eV, in a periodic amorphous cell of about 72 metal atoms, made self-consistent at the one k-point (¼, ¼, ¼). Each run begins with a rough one in PBEsol, which in a charged cell gives a BRMIX warning, as it starts from neutral atoms. Every run is a single point at a structure that r²SCAN relaxed in our DFT code, in a cell that a learned potential had quenched. A defect's structure is a minimum from a search about one site. It needn't be the lowest there, nor its charge the stable one. The cell has one defect for about 100 O, and a uniform background cancels any charge. Its O are matched to the perfect film's by the least movement, which also names any vacant site, and a distance from the defect is from the nearest of that site and its H. r²SCAN and LAK are meta-GGAs, and HSE06 is a screened hybrid. A shift is a core electron's binding energy, as XPS sees it, less its element's mean in the perfect cell. An initial-state shift has no hole, and is that of the depth of r²SCAN's 1s level, for the metals too. A shift with the hole comes from the cost in total energy of taking an electron from one atom's O 1s, In 3d, Ga 2p or Zn 2p shell and out of the cell, while the valence electrons relax, without spin, and the atoms and the other core electrons are held. That cost less the 1s level's depth is set against its mean over eight O, or two atoms of that metal, drawn at random from the perfect cell, and the difference is added to the initial-state shift. A defect's cell is aligned with the perfect one on the levels of the half of the atoms that lie furthest from the defect. The atoms described are any hydroxyl's O, the nearest metal to any H on metal and, where electrons are trapped, the nearby metal or pair of metals whose spheres gain most s electrons in r²SCAN. Beside an H, those must also match the metals that hold the electrons in our DFT code. If that leaves no O or no metal, the most changed one is added, which is that within 4 Å whose 1s level the defect moves most, up or down. In, Ga and Zn count as bonded to O within 2.65, 2.35 and 2.5 Å, and to H within 2.45, 2.2 and 2.25, and H to O within 1.3. An initial-state shift can have the wrong sign beside a defect: in our first 450 or so defects, r²SCAN's hole added 0.4 to 1.0 eV at a hydroxyl, and took 0.3 to 1.0 eV from a metal with trapped electrons, 0.2 ± 0.1 from a hydride's metal and 0.1 ± 0.2 from an O beside a vacancy. Beside a charged defect that was alone, with no free carriers, the shifts would be roughly 0.2 eV higher for each positive charge and lower for each negative one, which can be 100% of them, and that isn't added. The few drawn atoms leave the zero of the shifts with a hole unsure by about 0.04 eV, or 8% of a shift of 0.5 eV. In five defects' cells, a cutoff of 600 eV or four k-points moved r²SCAN's shifts by at most 0.01 eV, or 2% of their mean size. Between gases, such shifts were within about 5% of those of PySCF with all electrons, though each metal had only two or three gases. No larger cell was tried, and no second code has repeated a film. Against hydroxyls' measured O 1s shifts in eight crystalline hydroxides and oxyhydroxides, r²SCAN's were 14% (0.16 eV) off on average, mostly too small, which passes our bar of 25%. LAK's and HSE06's were 12% off. In amorphous InGaZnO₄, ZnGa₂O₄ and ZnAl₂O₄, seven separations of O 1s from a metal's line, less the same in that metal's own oxide, were 92% (0.23 eV) off in r²SCAN, which misses that bar, though the sources themselves scatter by 0.1 to 0.3 eV. The shifts of metal–metal bonds in GaSe and InSe had the right sign and were 33% too small, but are too few for a test. No shift at a vacancy or a hydride was checked."], "members": [{"member": "cell 1, site 110, In 5 (6 O and 1 H)", "note": "Its form is of a sort that usually isn't the lowest at this charge.", "r²SCAN": -0.18, "LAK": -0.17, "HSE06": -0.22}, {"member": "cell 1, site 118, In 21 (6 O and 1 H)", "note": "Its form leaves a lasting rearrangement of the film. Its form is of a sort that usually isn't the lowest at this charge.", "r²SCAN": -0.38, "LAK": -0.37, "HSE06": -0.42}, {"member": "cell 1, site 163, In 4 (5 O and 1 H)", "note": "Its form is of a sort that usually isn't the lowest at this charge.", "r²SCAN": -0.17, "LAK": -0.19, "HSE06": -0.19}, {"member": "cell 2, site 135, In 27 (5 O and 1 H)", "note": "Its form leaves a lasting rearrangement of the film. Its form is of a sort that usually isn't the lowest at this charge.", "r²SCAN": -0.05, "LAK": 0.0, "HSE06": -0.09}, {"member": "cell 3, site 105, In 19 (5 O and 1 H)", "note": "Its form is of a sort that usually isn't the lowest at this charge.", "r²SCAN": -0.49, "LAK": -0.51, "HSE06": -0.53}, {"member": "cell 3, site 125, In 34 (5 O and 1 H)", "note": "Its form is of a sort that usually isn't the lowest at this charge.", "r²SCAN": 0.0, "LAK": 0.02, "HSE06": 0.0}, {"member": "cell 3, site 164, In 5 (5 O and 1 H)", "note": "Its form is of a sort that usually isn't the lowest at this charge.", "r²SCAN": -0.32, "LAK": -0.32, "HSE06": -0.36}, {"member": "cell 4, site 101, In 29 (5 O and 1 H)", "note": "Its form is of a sort that usually isn't the lowest at this charge.", "r²SCAN": 0.02, "LAK": 0.02, "HSE06": -0.01}, {"member": "cell 4, site 110, In 26 (5 O and 1 H)", "note": "Its form is of a sort that usually isn't the lowest at this charge.", "r²SCAN": -0.36, "LAK": -0.4, "HSE06": -0.4}, {"member": "cell 5, site 83, In 30 (4 O and 1 H)", "note": "Its form is of a sort that usually isn't the lowest at this charge.", "r²SCAN": -0.1, "LAK": -0.15, "HSE06": -0.09}, {"member": "cell 5, site 89, In 5 (5 O and 1 H)", "note": "Its form is of a sort that usually isn't the lowest at this charge.", "r²SCAN": 0.07, "LAK": 0.07, "HSE06": 0.08}, {"member": "cell 6, site 122, In 25 (4 O and 1 H)", "note": "Its form is of a sort that usually isn't the lowest at this charge.", "r²SCAN": -0.49, "LAK": -0.54, "HSE06": -0.51}, {"member": "cell 6, site 143, In 39 (4 O and 1 H)", "note": "Its form leaves a lasting rearrangement of the film. Its form is of a sort that usually isn't the lowest at this charge.", "r²SCAN": -0.33, "LAK": -0.37, "HSE06": -0.32}], "agreement": {"margin": 0.05, "all methods": {"on_each_member's_sign": {"agree": 10, "disagree": 0, "too_close_to_tell": 3}, "on_each_pair's_order": {"disagree": 0, "too_close_to_tell": 16}}, "LAK against r²SCAN": {"on_each_member's_sign": {"agree": 10, "disagree": 0, "too_close_to_tell": 3}, "on_each_pair's_order": {"disagree": 0, "too_close_to_tell": 16}, "mean_difference": -0.01, "mean_absolute_difference_as_percent_of_the_mean_size": 10.5, "mean_absolute_difference_in_changes_between_members_as_percent_of_their_mean_size": 15.2}, "HSE06 against r²SCAN": {"on_each_member's_sign": {"agree": 10, "disagree": 0, "too_close_to_tell": 3}, "on_each_pair's_order": {"agree": 67, "disagree": 0, "too_close_to_tell": 11}, "mean_difference": -0.0215, "mean_absolute_difference_as_percent_of_the_mean_size": 11.5, "mean_absolute_difference_in_changes_between_members_as_percent_of_their_mean_size": 10.4}}}, {"quantity": "the Zn 2p shift of a metal with a share of the trapped electrons at charge −1 (with two electrons trapped on metals), with the hole, in eV", "methods_and_checks": ["Plane-wave PAW DFT in VASP 6.6.1, with the potentials In_d, Ga_d_GW, Zn, O and H, at 450 eV, in a periodic amorphous cell of about 72 metal atoms, made self-consistent at the one k-point (¼, ¼, ¼). Each run begins with a rough one in PBEsol, which in a charged cell gives a BRMIX warning, as it starts from neutral atoms. Every run is a single point at a structure that r²SCAN relaxed in our DFT code, in a cell that a learned potential had quenched. A defect's structure is a minimum from a search about one site. It needn't be the lowest there, nor its charge the stable one. The cell has one defect for about 100 O, and a uniform background cancels any charge. Its O are matched to the perfect film's by the least movement, which also names any vacant site, and a distance from the defect is from the nearest of that site and its H. r²SCAN and LAK are meta-GGAs, and HSE06 is a screened hybrid. A shift is a core electron's binding energy, as XPS sees it, less its element's mean in the perfect cell. An initial-state shift has no hole, and is that of the depth of r²SCAN's 1s level, for the metals too. A shift with the hole comes from the cost in total energy of taking an electron from one atom's O 1s, In 3d, Ga 2p or Zn 2p shell and out of the cell, while the valence electrons relax, without spin, and the atoms and the other core electrons are held. That cost less the 1s level's depth is set against its mean over eight O, or two atoms of that metal, drawn at random from the perfect cell, and the difference is added to the initial-state shift. A defect's cell is aligned with the perfect one on the levels of the half of the atoms that lie furthest from the defect. The atoms described are any hydroxyl's O, the nearest metal to any H on metal and, where electrons are trapped, the nearby metal or pair of metals whose spheres gain most s electrons in r²SCAN. Beside an H, those must also match the metals that hold the electrons in our DFT code. If that leaves no O or no metal, the most changed one is added, which is that within 4 Å whose 1s level the defect moves most, up or down. In, Ga and Zn count as bonded to O within 2.65, 2.35 and 2.5 Å, and to H within 2.45, 2.2 and 2.25, and H to O within 1.3. An initial-state shift can have the wrong sign beside a defect: in our first 450 or so defects, r²SCAN's hole added 0.4 to 1.0 eV at a hydroxyl, and took 0.3 to 1.0 eV from a metal with trapped electrons, 0.2 ± 0.1 from a hydride's metal and 0.1 ± 0.2 from an O beside a vacancy. Beside a charged defect that was alone, with no free carriers, the shifts would be roughly 0.2 eV higher for each positive charge and lower for each negative one, which can be 100% of them, and that isn't added. The few drawn atoms leave the zero of the shifts with a hole unsure by about 0.04 eV, or 8% of a shift of 0.5 eV. In five defects' cells, a cutoff of 600 eV or four k-points moved r²SCAN's shifts by at most 0.01 eV, or 2% of their mean size. Between gases, such shifts were within about 5% of those of PySCF with all electrons, though each metal had only two or three gases. No larger cell was tried, and no second code has repeated a film. Against hydroxyls' measured O 1s shifts in eight crystalline hydroxides and oxyhydroxides, r²SCAN's were 14% (0.16 eV) off on average, mostly too small, which passes our bar of 25%. LAK's and HSE06's were 12% off. In amorphous InGaZnO₄, ZnGa₂O₄ and ZnAl₂O₄, seven separations of O 1s from a metal's line, less the same in that metal's own oxide, were 92% (0.23 eV) off in r²SCAN, which misses that bar, though the sources themselves scatter by 0.1 to 0.3 eV. The shifts of metal–metal bonds in GaSe and InSe had the right sign and were 33% too small, but are too few for a test. No shift at a vacancy or a hydride was checked."], "members": [{"member": "cell 1, site 118, Zn 49 (3 O)", "note": "Its form is shallow in r²SCAN, and may ionise in a larger cell. Its form is of a sort that in HSE06 is almost never as stable as charge +1, except in Ga-rich films with no In.", "r²SCAN": 0.12, "LAK": 0.08, "HSE06": 0.05}, {"member": "cell 3, site 105, Zn 70 (3 O)", "note": "Its form is shallow in r²SCAN, and may ionise in a larger cell. Its form leaves a lasting rearrangement of the film. Its form lies over another that a wider search found at its site. Its form is of a sort that in HSE06 is almost never as stable as charge +1, except in Ga-rich films with no In.", "r²SCAN": 0.11, "LAK": 0.06, "HSE06": 0.06}, {"member": "cell 3, site 164, Zn 51 (3 O)", "note": "Its form is shallow in r²SCAN, and may ionise in a larger cell. Its form leaves a lasting rearrangement of the film. Its form is of a sort that in HSE06 is almost never as stable as charge +1, except in Ga-rich films with no In.", "r²SCAN": -0.08, "LAK": -0.17, "HSE06": -0.16}, {"member": "cell 4, site 115, Zn 71 (3 O)", "note": "Its form is shallow in r²SCAN, and may ionise in a larger cell. Its form leaves a lasting rearrangement of the film. Its form is of a sort that in HSE06 is almost never as stable as charge +1, except in Ga-rich films with no In.", "r²SCAN": -0.09, "LAK": -0.15, "HSE06": -0.19}, {"member": "cell 4, site 84, Zn 70 (3 O)", "note": "Its form is shallow in r²SCAN, and may ionise in a larger cell. Its form leaves a lasting rearrangement of the film. Its form is of a sort that in HSE06 is almost never as stable as charge +1, except in Ga-rich films with no In.", "r²SCAN": -0.04, "LAK": -0.11, "HSE06": -0.15}, {"member": "cell 5, site 82, Zn 63 (3 O)", "note": "Its form is shallow in r²SCAN, and may ionise in a larger cell. Its form lies over another that a wider search found at its site. Its form is of a sort that in HSE06 is almost never as stable as charge +1, except in Ga-rich films with no In.", "r²SCAN": -0.09, "LAK": -0.18, "HSE06": -0.18}, {"member": "cell 6, site 143, from a search of the whole cell, Zn 51 (3 O)", "note": "Its form is shallow in r²SCAN, and may ionise in a larger cell. Its form is of a sort that in HSE06 is almost never as stable as charge +1, except in Ga-rich films with no In.", "r²SCAN": -0.07, "LAK": -0.16, "HSE06": -0.12}], "agreement": {"margin": 0.05, "all methods": {"on_each_member's_sign": {"agree": 5, "disagree": 0, "too_close_to_tell": 2}, "on_each_pair's_order": {"agree": 10, "disagree": 0, "too_close_to_tell": 11}}, "LAK against r²SCAN": {"on_each_member's_sign": {"agree": 6, "disagree": 0, "too_close_to_tell": 1}, "on_each_pair's_order": {"agree": 10, "disagree": 0, "too_close_to_tell": 11}, "mean_difference": -0.07, "mean_absolute_difference_as_percent_of_the_mean_size": 81.7, "mean_absolute_difference_in_changes_between_members_as_percent_of_their_mean_size": 24.3}, "HSE06 against r²SCAN": {"on_each_member's_sign": {"agree": 5, "disagree": 0, "too_close_to_tell": 2}, "on_each_pair's_order": {"agree": 10, "disagree": 0, "too_close_to_tell": 11}, "mean_difference": -0.0786, "mean_absolute_difference_as_percent_of_the_mean_size": 91.7, "mean_absolute_difference_in_changes_between_members_as_percent_of_their_mean_size": 28.0}}}, {"quantity": "the Zn 2p shift of the most changed metal within 4 Å at charge +1, with the hole, in eV", "methods_and_checks": ["Plane-wave PAW DFT in VASP 6.6.1, with the potentials In_d, Ga_d_GW, Zn, O and H, at 450 eV, in a periodic amorphous cell of about 72 metal atoms, made self-consistent at the one k-point (¼, ¼, ¼). Each run begins with a rough one in PBEsol, which in a charged cell gives a BRMIX warning, as it starts from neutral atoms. Every run is a single point at a structure that r²SCAN relaxed in our DFT code, in a cell that a learned potential had quenched. A defect's structure is a minimum from a search about one site. It needn't be the lowest there, nor its charge the stable one. The cell has one defect for about 100 O, and a uniform background cancels any charge. Its O are matched to the perfect film's by the least movement, which also names any vacant site, and a distance from the defect is from the nearest of that site and its H. r²SCAN and LAK are meta-GGAs, and HSE06 is a screened hybrid. A shift is a core electron's binding energy, as XPS sees it, less its element's mean in the perfect cell. An initial-state shift has no hole, and is that of the depth of r²SCAN's 1s level, for the metals too. A shift with the hole comes from the cost in total energy of taking an electron from one atom's O 1s, In 3d, Ga 2p or Zn 2p shell and out of the cell, while the valence electrons relax, without spin, and the atoms and the other core electrons are held. That cost less the 1s level's depth is set against its mean over eight O, or two atoms of that metal, drawn at random from the perfect cell, and the difference is added to the initial-state shift. A defect's cell is aligned with the perfect one on the levels of the half of the atoms that lie furthest from the defect. The atoms described are any hydroxyl's O, the nearest metal to any H on metal and, where electrons are trapped, the nearby metal or pair of metals whose spheres gain most s electrons in r²SCAN. Beside an H, those must also match the metals that hold the electrons in our DFT code. If that leaves no O or no metal, the most changed one is added, which is that within 4 Å whose 1s level the defect moves most, up or down. In, Ga and Zn count as bonded to O within 2.65, 2.35 and 2.5 Å, and to H within 2.45, 2.2 and 2.25, and H to O within 1.3. An initial-state shift can have the wrong sign beside a defect: in our first 450 or so defects, r²SCAN's hole added 0.4 to 1.0 eV at a hydroxyl, and took 0.3 to 1.0 eV from a metal with trapped electrons, 0.2 ± 0.1 from a hydride's metal and 0.1 ± 0.2 from an O beside a vacancy. Beside a charged defect that was alone, with no free carriers, the shifts would be roughly 0.2 eV higher for each positive charge and lower for each negative one, which can be 100% of them, and that isn't added. The few drawn atoms leave the zero of the shifts with a hole unsure by about 0.04 eV, or 8% of a shift of 0.5 eV. In five defects' cells, a cutoff of 600 eV or four k-points moved r²SCAN's shifts by at most 0.01 eV, or 2% of their mean size. Between gases, such shifts were within about 5% of those of PySCF with all electrons, though each metal had only two or three gases. No larger cell was tried, and no second code has repeated a film. Against hydroxyls' measured O 1s shifts in eight crystalline hydroxides and oxyhydroxides, r²SCAN's were 14% (0.16 eV) off on average, mostly too small, which passes our bar of 25%. LAK's and HSE06's were 12% off. In amorphous InGaZnO₄, ZnGa₂O₄ and ZnAl₂O₄, seven separations of O 1s from a metal's line, less the same in that metal's own oxide, were 92% (0.23 eV) off in r²SCAN, which misses that bar, though the sources themselves scatter by 0.1 to 0.3 eV. The shifts of metal–metal bonds in GaSe and InSe had the right sign and were 33% too small, but are too few for a test. No shift at a vacancy or a hydride was checked."], "members": [{"member": "cell 1, site 163, Zn 69 (4 O)", "r²SCAN": -0.19, "LAK": -0.19, "HSE06": -0.2}, {"member": "cell 2, site 151, Zn 64 (4 O)", "note": "Its form leaves a lasting rearrangement of the film.", "r²SCAN": 0.05, "LAK": 0.04, "HSE06": 0.06}, {"member": "cell 2, site 94, Zn 62 (4 O)", "r²SCAN": 0.2, "HSE06": 0.2}, {"member": "cell 3, site 105, Zn 54 (4 O)", "note": "Its form leaves a lasting rearrangement of the film.", "r²SCAN": 0.16, "LAK": 0.15, "HSE06": 0.17}, {"member": "cell 4, site 101, Zn 62 (4 O)", "note": "Its form relaxes to another structure in HSE06.", "r²SCAN": 0.29, "LAK": 0.32, "HSE06": 0.27}, {"member": "cell 4, site 115, Zn 67 (4 O)", "r²SCAN": 0.18, "LAK": 0.2, "HSE06": 0.15}, {"member": "cell 5, site 83, Zn 53 (4 O)", "note": "Its form lies over another that a wider search found at its site.", "HSE06": 0.22}, {"member": "cell 6, site 78, Zn 61 (4 O)", "r²SCAN": 0.24, "LAK": 0.23, "HSE06": 0.28}]}, {"quantity": "the Ga 2p shift of the most changed metal within 4 Å at charge +1, with the hole, in eV", "methods_and_checks": ["Plane-wave PAW DFT in VASP 6.6.1, with the potentials In_d, Ga_d_GW, Zn, O and H, at 450 eV, in a periodic amorphous cell of about 72 metal atoms, made self-consistent at the one k-point (¼, ¼, ¼). Each run begins with a rough one in PBEsol, which in a charged cell gives a BRMIX warning, as it starts from neutral atoms. Every run is a single point at a structure that r²SCAN relaxed in our DFT code, in a cell that a learned potential had quenched. A defect's structure is a minimum from a search about one site. It needn't be the lowest there, nor its charge the stable one. The cell has one defect for about 100 O, and a uniform background cancels any charge. Its O are matched to the perfect film's by the least movement, which also names any vacant site, and a distance from the defect is from the nearest of that site and its H. r²SCAN and LAK are meta-GGAs, and HSE06 is a screened hybrid. A shift is a core electron's binding energy, as XPS sees it, less its element's mean in the perfect cell. An initial-state shift has no hole, and is that of the depth of r²SCAN's 1s level, for the metals too. A shift with the hole comes from the cost in total energy of taking an electron from one atom's O 1s, In 3d, Ga 2p or Zn 2p shell and out of the cell, while the valence electrons relax, without spin, and the atoms and the other core electrons are held. That cost less the 1s level's depth is set against its mean over eight O, or two atoms of that metal, drawn at random from the perfect cell, and the difference is added to the initial-state shift. A defect's cell is aligned with the perfect one on the levels of the half of the atoms that lie furthest from the defect. The atoms described are any hydroxyl's O, the nearest metal to any H on metal and, where electrons are trapped, the nearby metal or pair of metals whose spheres gain most s electrons in r²SCAN. Beside an H, those must also match the metals that hold the electrons in our DFT code. If that leaves no O or no metal, the most changed one is added, which is that within 4 Å whose 1s level the defect moves most, up or down. In, Ga and Zn count as bonded to O within 2.65, 2.35 and 2.5 Å, and to H within 2.45, 2.2 and 2.25, and H to O within 1.3. An initial-state shift can have the wrong sign beside a defect: in our first 450 or so defects, r²SCAN's hole added 0.4 to 1.0 eV at a hydroxyl, and took 0.3 to 1.0 eV from a metal with trapped electrons, 0.2 ± 0.1 from a hydride's metal and 0.1 ± 0.2 from an O beside a vacancy. Beside a charged defect that was alone, with no free carriers, the shifts would be roughly 0.2 eV higher for each positive charge and lower for each negative one, which can be 100% of them, and that isn't added. The few drawn atoms leave the zero of the shifts with a hole unsure by about 0.04 eV, or 8% of a shift of 0.5 eV. In five defects' cells, a cutoff of 600 eV or four k-points moved r²SCAN's shifts by at most 0.01 eV, or 2% of their mean size. Between gases, such shifts were within about 5% of those of PySCF with all electrons, though each metal had only two or three gases. No larger cell was tried, and no second code has repeated a film. Against hydroxyls' measured O 1s shifts in eight crystalline hydroxides and oxyhydroxides, r²SCAN's were 14% (0.16 eV) off on average, mostly too small, which passes our bar of 25%. LAK's and HSE06's were 12% off. In amorphous InGaZnO₄, ZnGa₂O₄ and ZnAl₂O₄, seven separations of O 1s from a metal's line, less the same in that metal's own oxide, were 92% (0.23 eV) off in r²SCAN, which misses that bar, though the sources themselves scatter by 0.1 to 0.3 eV. The shifts of metal–metal bonds in GaSe and InSe had the right sign and were 33% too small, but are too few for a test. No shift at a vacancy or a hydride was checked."], "members": [{"member": "cell 2, site 135, Ga 40 (4 O)", "r²SCAN": -0.08, "LAK": -0.07, "HSE06": -0.07}, {"member": "cell 3, site 125, Ga 42 (4 O)", "r²SCAN": 0.11, "LAK": 0.1, "HSE06": 0.12}, {"member": "cell 5, site 160, Ga 41 (4 O)", "note": "Its form leaves a lasting rearrangement of the film.", "r²SCAN": 0.3, "LAK": 0.32, "HSE06": 0.32}], "agreement": {"margin": 0.05, "all methods": {"on_each_member's_sign": {"agree": 3, "disagree": 0}, "on_each_pair's_order": {"agree": 3, "disagree": 0}}, "LAK against r²SCAN": {"on_each_member's_sign": {"agree": 3, "disagree": 0}, "on_each_pair's_order": {"agree": 3, "disagree": 0}, "mean_difference": 0.00667, "mean_absolute_difference_as_percent_of_the_mean_size": 8.2, "mean_absolute_difference_in_changes_between_members_as_percent_of_their_mean_size": 7.9}, "HSE06 against r²SCAN": {"on_each_member's_sign": {"agree": 3, "disagree": 0}, "on_each_pair's_order": {"agree": 3, "disagree": 0}, "mean_difference": 0.0133, "mean_absolute_difference_as_percent_of_the_mean_size": 8.2, "mean_absolute_difference_in_changes_between_members_as_percent_of_their_mean_size": 2.6}}}, {"quantity": "the Ga 2p shift of a metal with a share of the trapped electrons at charge −1 (with two electrons trapped on metals), with the hole, in eV", "methods_and_checks": ["Plane-wave PAW DFT in VASP 6.6.1, with the potentials In_d, Ga_d_GW, Zn, O and H, at 450 eV, in a periodic amorphous cell of about 72 metal atoms, made self-consistent at the one k-point (¼, ¼, ¼). Each run begins with a rough one in PBEsol, which in a charged cell gives a BRMIX warning, as it starts from neutral atoms. Every run is a single point at a structure that r²SCAN relaxed in our DFT code, in a cell that a learned potential had quenched. A defect's structure is a minimum from a search about one site. It needn't be the lowest there, nor its charge the stable one. The cell has one defect for about 100 O, and a uniform background cancels any charge. Its O are matched to the perfect film's by the least movement, which also names any vacant site, and a distance from the defect is from the nearest of that site and its H. r²SCAN and LAK are meta-GGAs, and HSE06 is a screened hybrid. A shift is a core electron's binding energy, as XPS sees it, less its element's mean in the perfect cell. An initial-state shift has no hole, and is that of the depth of r²SCAN's 1s level, for the metals too. A shift with the hole comes from the cost in total energy of taking an electron from one atom's O 1s, In 3d, Ga 2p or Zn 2p shell and out of the cell, while the valence electrons relax, without spin, and the atoms and the other core electrons are held. That cost less the 1s level's depth is set against its mean over eight O, or two atoms of that metal, drawn at random from the perfect cell, and the difference is added to the initial-state shift. A defect's cell is aligned with the perfect one on the levels of the half of the atoms that lie furthest from the defect. The atoms described are any hydroxyl's O, the nearest metal to any H on metal and, where electrons are trapped, the nearby metal or pair of metals whose spheres gain most s electrons in r²SCAN. Beside an H, those must also match the metals that hold the electrons in our DFT code. If that leaves no O or no metal, the most changed one is added, which is that within 4 Å whose 1s level the defect moves most, up or down. In, Ga and Zn count as bonded to O within 2.65, 2.35 and 2.5 Å, and to H within 2.45, 2.2 and 2.25, and H to O within 1.3. An initial-state shift can have the wrong sign beside a defect: in our first 450 or so defects, r²SCAN's hole added 0.4 to 1.0 eV at a hydroxyl, and took 0.3 to 1.0 eV from a metal with trapped electrons, 0.2 ± 0.1 from a hydride's metal and 0.1 ± 0.2 from an O beside a vacancy. Beside a charged defect that was alone, with no free carriers, the shifts would be roughly 0.2 eV higher for each positive charge and lower for each negative one, which can be 100% of them, and that isn't added. The few drawn atoms leave the zero of the shifts with a hole unsure by about 0.04 eV, or 8% of a shift of 0.5 eV. In five defects' cells, a cutoff of 600 eV or four k-points moved r²SCAN's shifts by at most 0.01 eV, or 2% of their mean size. Between gases, such shifts were within about 5% of those of PySCF with all electrons, though each metal had only two or three gases. No larger cell was tried, and no second code has repeated a film. Against hydroxyls' measured O 1s shifts in eight crystalline hydroxides and oxyhydroxides, r²SCAN's were 14% (0.16 eV) off on average, mostly too small, which passes our bar of 25%. LAK's and HSE06's were 12% off. In amorphous InGaZnO₄, ZnGa₂O₄ and ZnAl₂O₄, seven separations of O 1s from a metal's line, less the same in that metal's own oxide, were 92% (0.23 eV) off in r²SCAN, which misses that bar, though the sources themselves scatter by 0.1 to 0.3 eV. The shifts of metal–metal bonds in GaSe and InSe had the right sign and were 33% too small, but are too few for a test. No shift at a vacancy or a hydride was checked."], "members": [{"member": "cell 4, site 101, Ga 40 (3 O)", "note": "Its form leaves a lasting rearrangement of the film. Its form lies over another that a wider search found at its site. Its form is of a sort that in HSE06 is almost never as stable as charge +1, except in Ga-rich films with no In. Its form relaxes to another structure in HSE06.", "r²SCAN": -0.29, "LAK": -0.41, "HSE06": -0.31}, {"member": "cell 5, site 89, Ga 43 (3 O)", "note": "Its form leaves a lasting rearrangement of the film. Its form is of a sort that in HSE06 is almost never as stable as charge +1, except in Ga-rich films with no In.", "r²SCAN": 0.03, "LAK": 0.04, "HSE06": 0.02}], "agreement": {"margin": 0.05, "all methods": {"on_each_member's_sign": {"agree": 1, "disagree": 0, "too_close_to_tell": 1}, "on_each_pair's_order": {"agree": 1, "disagree": 0}}, "LAK against r²SCAN": {"on_each_member's_sign": {"agree": 1, "disagree": 0, "too_close_to_tell": 1}, "on_each_pair's_order": {"agree": 1, "disagree": 0}, "mean_difference": -0.055, "mean_absolute_difference_as_percent_of_the_mean_size": 40.6, "mean_absolute_difference_in_changes_between_members_as_percent_of_their_mean_size": 40.6}, "HSE06 against r²SCAN": {"on_each_member's_sign": {"agree": 1, "disagree": 0, "too_close_to_tell": 1}, "on_each_pair's_order": {"agree": 1, "disagree": 0}, "mean_difference": -0.015, "mean_absolute_difference_as_percent_of_the_mean_size": 9.4, "mean_absolute_difference_in_changes_between_members_as_percent_of_their_mean_size": 3.1}}}]}